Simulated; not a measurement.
{"material": "V in hcp Co at 850 K", "family": "solutes at the grain boundaries of liners, plugs and other chip metals", "design": {"metal": "hcp Co", "solute": "V", "kelvin": 850}, "subject": "A solute's segregation to high-angle grain boundaries of a metal", "method": "The DFT code: r²SCAN with PAW at 420 eV and Gaussian smearing of 0.2 eV, extrapolated to none, with spin where the host is Co, and a starting spin on solutes that may keep one. One solute lies in a crystal of 96 to 128 atoms, or at one of three high-angle boundaries in a periodic bicrystal of 80 to 112. The learned potential PET-OMat (or PET-MAD, for Ti, and for O and F in Co, Mo and W) picks up to four sites at each, and DFT relaxes them. The boundaries' widths, the harmonic vibrations and the thermal expansion come from such a potential. White and Coghlan's isotherm combines the sites. Each energy is corrected, from DFT's stress, for the strain that the cell would release if the grain could swell or the boundary widen. The boundary's stiffness is the potential's.", "check_against_measurements": {"summary": "No usable free energy of one solute was found measured in any of these metals, so the checks are on others. On fourteen pairs in Cu, Ni, Al, Pt and Nb, the change between two solutes was 0.28 eV off, against 0.46 for predicting no change, and on ten in Fe it was 0.55 against 0.35, mostly since P and S were 1.1 and 0.7 eV too strong, with nearly every large change in the right direction. The measured values were about 0.6 of ours, so the error grows with the strength. Four pairs in hcp metals were checked, which is too few for a verdict. Ca and Y in Mg (−0.37 and −0.25 eV) were near the −0.32 and −0.27 that we derived from single boundaries' profiles (Mouhib 2024, whose own value from the peak is about −0.16, and Robson 2016). Co and Cr in Zr were too strong by 1.2 and 0.5 eV, against tracer diffusion's −0.07 and 0 (Corvalán Moya 2007), and the cause is unchecked. In an as-grown Ru film, which needn't be at equilibrium, one impurity that segregates in our calculation wasn't enriched at the boundaries (Wang and co-workers). Nothing checks the deepest site or the added volume, and the clean boundaries' energies, which the reports print, failed a check against hot metals, by threefold in W and Mo.", "properties": {"free energy of segregation to the boundaries": {"bar": "unchecked", "least_change_taken_as_resolved": "0.7 eV"}}, "failed": {"a clean boundary's energy": "an error in a change of 0.60 in the logarithm, against a bar of 0.30 and 0.50 for predicting no change"}}, "limits": "Three ordered boundaries stand for a polycrystal's. The sites fill independently, so solutes neither attract nor repel one another, beyond their own images 5 to 10 Å away. Whether the solute would dissolve or precipitate isn't tested. A site is set aside if the boundary rebuilds around it and stays so without the solute. In the small cell one grain can slide about 1 Å towards a solute. Such sites are kept, and their number is rough. A solute with no preference comes out near −0.05 eV, since the sites that are counted can make several monolayers. The boundaries in Ti, hcp Co and Au include twins or other boundaries of low energy, since some that are more general rebuild in the potential. r²SCAN in the DFT code gives hcp Co a fault of −75 mJ/m², against a measured 27 (Korner 1983), and magnetises Pd, which is held nonmagnetic here. The causes are unchecked. A solute with spin starts from one state in each cell, and no lower one is sought. In test cells of non-magnetic metals, of which only Cu's had a grain boundary, other starts lowered none by more than 0.13 eV, except Co in Au (0.7 eV). At the twist boundaries of Ti and hcp Co, the k-mesh lacks some of the cell's symmetry along its long axis, which the DFT code may warn of. The effect wasn't measured.", "values": [{"property": "volume that one dissolved atom adds", "value": 2.136, "unit": "Å³"}, {"property": "free energy of segregation to the boundaries", "value": -0.152, "unit": "eV"}, {"property": "segregation energy at the deepest site that was calculated", "value": -0.135, "unit": "eV"}], "free_energy_of_segregation_eV_by_kelvin": {"400": -0.101, "500": -0.11, "600": -0.121, "700": -0.133, "800": -0.146, "900": -0.159}, "report": "Co is hcp here, with a = 2.471 Å, c = 4.017 Å and a bulk modulus of 233 GPa, and is ferromagnetic, with 1.88 µB an atom.\nIn the grain, V (in place of one Co, 12 neighbours at 2.49–2.50 Å and the next at 3.47, -1.6 µB) changes the volume by +2.14 Å³, or +20% of one Co atom's. The learned potential PET-OMat relaxed that cell, and r²SCAN relaxed it further.\nThe energy to move one V from the grain to each site, without vibrations, so that a negative one attracts it. The learned potential PET-OMat picked and first relaxed these sites, and r²SCAN in the DFT code relaxed them further wherever its forces asked for that. A site's number names a place in that clean boundary, and is the same for every solute in this metal. Its count can take in other sites that are nearly alike.\n  (11-22) twin, clean 0.46 J/m² at 0 K:\n    -0.11 eV, counted as 9.9 sites/nm² (in place of one Co, 0.0 Å from site 3, with like sites only 2.48 Å apart, 12 neighbours at 2.51–2.57 Å and the next at 3.44, -1.7 µB)\n    -0.04 eV, counted as 19.8 sites/nm² (in place of one Co, 0.1 Å from site 1, with like sites only 2.31 Å apart, 11 neighbours at 2.33–2.57 Å and the next at 3.26, -1.5 µB)\n    -0.01 eV, counted as 39.6 sites/nm² (in place of one Co, 0.0 Å from site 5, with like sites only 2.46 Å apart, 12 neighbours at 2.48–2.52 Å and the next at 3.43, -1.6 µB)\n    Sites set aside, since the metal stayed rebuilt in the potential once the solute was gone: 1.\n  (10-13) twin, clean 0.31 J/m² at 0 K:\n    -0.13 eV, counted as 5.3 sites/nm² (in place of one Co, 0.0 Å from site 4, with like sites only 2.47 Å apart, 12 neighbours at 2.50–2.58 Å and the next at 3.45, -1.7 µB)\n    -0.03 eV, counted as 32.1 sites/nm² (in place of one Co, 0.0 Å from site 7, with like sites only 2.45 Å apart, 12 neighbours at 2.42–2.58 Å and the next at 3.41, -1.6 µB)\n    +0.08 eV, counted as 10.7 sites/nm² (in place of one Co, 0.0 Å from site 1, with like sites only 2.33 Å apart, 11 neighbours at 2.37–2.51 Å and the next at 3.35, -1.4 µB)\n  Σ7(0001) twist, clean 0.39 J/m² at 0 K:\n    +0.08 eV, counted as 16.2 sites/nm² (in place of one Co, 0.1 Å from site 1, with like sites only 2.26 Å apart, 10 neighbours at 2.28–2.58 Å and the next at 2.85, -1.4 µB)\n    +0.11 eV, counted as 37.8 sites/nm² (in place of one Co, 0.0 Å from site 6, with like sites only 2.42 Å apart, 12 neighbours at 2.45–2.52 Å and the next at 3.44, -1.6 µB)\n    +0.13 eV, counted as 16.2 sites/nm² (in place of one Co, 0.1 Å from site 2, with like sites only 2.35 Å apart, 13 neighbours at 2.37–3.05 Å and the next at 3.42, -1.4 µB)\nTo the three boundaries together, at 850 K and a quarter of a monolayer, the free energy of segregation is -0.15 eV. It would be -0.11 without the vibrations and thermal expansion, which are the learned potential's, on the structures that it relaxed.", "cells": [{"cell": "clean grain", "dft_version": "0.2.0", "k_mesh": [7, 7, 5], "energy_eV": -492626.2541884353, "stress_GPa": [[-0.0817, 0.0, -0.0], [0.0, -0.0817, -0.0], [-0.0, -0.0, -0.3744]], "total_site_moment_bohr_magnetons": 180.86, "start_made_by": "the ideal lattice", "start_angstrom": {"symbols": ["Co", "Co", "Co", "Co", "Co", "Co", "Co", "Co", "Co", "Co", "Co", "Co", "Co", "Co", "Co", "Co", "Co", "Co", "Co", "Co", "Co", "Co", "Co", "Co", "Co", "Co", "Co", "Co", "Co", "Co", "Co", "Co", "Co", "Co", "Co", "Co", "Co", "Co", "Co", "Co", "Co", "Co", "Co", "Co", "Co", "Co", "Co", "Co", "Co", "Co", "Co", "Co", "Co", "Co", "Co", "Co", "Co", "Co", "Co", "Co", "Co", "Co", "Co", "Co", "Co", "Co", "Co", "Co", "Co", "Co", "Co", "Co", "Co", "Co", "Co", "Co", "Co", "Co", "Co", "Co", "Co", "Co", "Co", "Co", "Co", "Co", "Co", "Co", "Co", "Co", "Co", "Co", "Co", "Co", "Co", "Co"], "cell": [[9.8848, 0.0, 0.0], [-4.9424, 8.560488, 0.0], [0.0, 0.0, 12.0507]], "positions": [[0.0, 0.0, 0.0], [0.0, 1.426748, 2.00845], [0.0, 0.0, 4.0169], [0.0, 1.426748, 6.02535], [0.0, 0.0, 8.0338], [0.0, 1.426748, 10.04225], [-1.2356, 2.140122, 0.0], [-1.2356, 3.56687, 2.00845], [-1.2356, 2.140122, 4.0169], [-1.2356, 3.56687, 6.02535], [-1.2356, 2.140122, 8.0338], [-1.2356, 3.56687, 10.04225], [-2.4712, 4.280244, 0.0], [-2.4712, 5.706992, 2.00845], [-2.4712, 4.280244, 4.0169], [-2.4712, 5.706992, 6.02535], [-2.4712, 4.280244, 8.0338], [-2.4712, 5.706992, 10.04225], [-3.7068, 6.420366, 0.0], [-3.7068, 7.847114, 2.00845], [-3.7068, 6.420366, 4.0169], [-3.7068, 7.847114, 6.02535], [-3.7068, 6.420366, 8.0338], [-3.7068, 7.847114, 10.04225], [2.4712, 0.0, 0.0], [2.4712, 1.426748, 2.00845], [2.4712, 0.0, 4.0169], [2.4712, 1.426748, 6.02535], [2.4712, 0.0, 8.0338], [2.4712, 1.426748, 10.04225], [1.2356, 2.140122, 0.0], [1.2356, 3.56687, 2.00845], [1.2356, 2.140122, 4.0169], [1.2356, 3.56687, 6.02535], [1.2356, 2.140122, 8.0338], [1.2356, 3.56687, 10.04225], [0.0, 4.280244, 0.0], [0.0, 5.706992, 2.00845], [0.0, 4.280244, 4.0169], [0.0, 5.706992, 6.02535], [0.0, 4.280244, 8.0338], [0.0, 5.706992, 10.04225], [-1.2356, 6.420366, 0.0], [-1.2356, 7.847114, 2.00845], [-1.2356, 6.420366, 4.0169], [-1.2356, 7.847114, 6.02535], [-1.2356, 6.420366, 8.0338], [-1.2356, 7.847114, 10.04225], [4.9424, 0.0, 0.0], [4.9424, 1.426748, 2.00845], [4.9424, 0.0, 4.0169], [4.9424, 1.426748, 6.02535], [4.9424, 0.0, 8.0338], [4.9424, 1.426748, 10.04225], [3.7068, 2.140122, 0.0], [3.7068, 3.56687, 2.00845], [3.7068, 2.140122, 4.0169], [3.7068, 3.56687, 6.02535], [3.7068, 2.140122, 8.0338], [3.7068, 3.56687, 10.04225], [2.4712, 4.280244, 0.0], [2.4712, 5.706992, 2.00845], [2.4712, 4.280244, 4.0169], [2.4712, 5.706992, 6.02535], [2.4712, 4.280244, 8.0338], [2.4712, 5.706992, 10.04225], [1.2356, 6.420366, 0.0], [1.2356, 7.847114, 2.00845], [1.2356, 6.420366, 4.0169], [1.2356, 7.847114, 6.02535], [1.2356, 6.420366, 8.0338], [1.2356, 7.847114, 10.04225], [7.4136, 0.0, 0.0], [7.4136, 1.426748, 2.00845], [7.4136, 0.0, 4.0169], [7.4136, 1.426748, 6.02535], [7.4136, 0.0, 8.0338], [7.4136, 1.426748, 10.04225], [6.178, 2.140122, 0.0], [6.178, 3.56687, 2.00845], [6.178, 2.140122, 4.0169], [6.178, 3.56687, 6.02535], [6.178, 2.140122, 8.0338], [6.178, 3.56687, 10.04225], [4.9424, 4.280244, 0.0], [4.9424, 5.706992, 2.00845], [4.9424, 4.280244, 4.0169], [4.9424, 5.706992, 6.02535], [4.9424, 4.280244, 8.0338], [4.9424, 5.706992, 10.04225], [3.7068, 6.420366, 0.0], [3.7068, 7.847114, 2.00845], [3.7068, 6.420366, 4.0169], [3.7068, 7.847114, 6.02535], [3.7068, 6.420366, 8.0338], [3.7068, 7.847114, 10.04225]]}, "relaxed_by_dft_angstrom": {"symbols": ["Co", "Co", "Co", "Co", "Co", "Co", "Co", "Co", "Co", "Co", "Co", "Co", "Co", "Co", "Co", "Co", "Co", "Co", "Co", "Co", "Co", "Co", "Co", "Co", "Co", "Co", "Co", "Co", "Co", "Co", "Co", "Co", "Co", "Co", "Co", "Co", "Co", "Co", "Co", "Co", "Co", "Co", "Co", "Co", "Co", "Co", "Co", "Co", "Co", "Co", "Co", "Co", "Co", "Co", "Co", "Co", "Co", "Co", "Co", "Co", "Co", "Co", "Co", "Co", "Co", "Co", "Co", "Co", "Co", "Co", "Co", "Co", "Co", "Co", "Co", "Co", "Co", "Co", "Co", "Co", "Co", "Co", "Co", "Co", "Co", "Co", "Co", "Co", "Co", "Co", "Co", "Co", "Co", "Co", "Co", "Co"], "cell": [[9.8848, 0.0, 0.0], [-4.9424, 8.560488, 0.0], [0.0, 0.0, 12.0507]], "positions": [[-0.0, 0.0, -0.0], [-0.0, 1.426748, 2.00845], [-0.0, 0.0, 4.0169], [-0.0, 1.426748, 6.02535], [-0.0, 0.0, 8.0338], [-0.0, 1.426748, 10.04225], [-1.2356, 2.140122, -0.0], [-1.2356, 3.56687, 2.00845], [-1.2356, 2.140122, 4.0169], [-1.2356, 3.56687, 6.02535], [-1.2356, 2.140122, 8.0338], [-1.2356, 3.56687, 10.04225], [-2.4712, 4.280244, -0.0], [-2.4712, 5.706992, 2.00845], [-2.4712, 4.280244, 4.0169], [-2.4712, 5.706992, 6.02535], [-2.4712, 4.280244, 8.0338], [-2.4712, 5.706992, 10.04225], [-3.7068, 6.420366, -0.0], [-3.7068, 7.847114, 2.00845], [-3.7068, 6.420366, 4.0169], [-3.7068, 7.847114, 6.02535], [-3.7068, 6.420366, 8.0338], [-3.7068, 7.847114, 10.04225], [2.4712, 0.0, -0.0], [2.4712, 1.426748, 2.00845], [2.4712, 0.0, 4.0169], [2.4712, 1.426748, 6.02535], [2.4712, 0.0, 8.0338], [2.4712, 1.426748, 10.04225], [1.2356, 2.140122, -0.0], [1.2356, 3.56687, 2.00845], [1.2356, 2.140122, 4.0169], [1.2356, 3.56687, 6.02535], [1.2356, 2.140122, 8.0338], [1.2356, 3.56687, 10.04225], [-0.0, 4.280244, -0.0], [-0.0, 5.706992, 2.00845], [-0.0, 4.280244, 4.0169], [-0.0, 5.706992, 6.02535], [-0.0, 4.280244, 8.0338], [-0.0, 5.706992, 10.04225], [-1.2356, 6.420366, -0.0], [-1.2356, 7.847114, 2.00845], [-1.2356, 6.420366, 4.0169], [-1.2356, 7.847114, 6.02535], [-1.2356, 6.420366, 8.0338], [-1.2356, 7.847114, 10.04225], [4.9424, 0.0, -0.0], [4.9424, 1.426748, 2.00845], [4.9424, 0.0, 4.0169], [4.9424, 1.426748, 6.02535], [4.9424, 0.0, 8.0338], [4.9424, 1.426748, 10.04225], [3.7068, 2.140122, -0.0], [3.7068, 3.56687, 2.00845], [3.7068, 2.140122, 4.0169], [3.7068, 3.56687, 6.02535], [3.7068, 2.140122, 8.0338], [3.7068, 3.56687, 10.04225], [2.4712, 4.280244, -0.0], [2.4712, 5.706992, 2.00845], [2.4712, 4.280244, 4.0169], [2.4712, 5.706992, 6.02535], [2.4712, 4.280244, 8.0338], [2.4712, 5.706992, 10.04225], [1.2356, 6.420366, -0.0], [1.2356, 7.847114, 2.00845], [1.2356, 6.420366, 4.0169], [1.2356, 7.847114, 6.02535], [1.2356, 6.420366, 8.0338], [1.2356, 7.847114, 10.04225], [7.4136, 0.0, -0.0], [7.4136, 1.426748, 2.00845], [7.4136, 0.0, 4.0169], [7.4136, 1.426748, 6.02535], [7.4136, 0.0, 8.0338], [7.4136, 1.426748, 10.04225], [6.178, 2.140122, -0.0], [6.178, 3.56687, 2.00845], [6.178, 2.140122, 4.0169], [6.178, 3.56687, 6.02535], [6.178, 2.140122, 8.0338], [6.178, 3.56687, 10.04225], [4.9424, 4.280244, -0.0], [4.9424, 5.706992, 2.00845], [4.9424, 4.280244, 4.0169], [4.9424, 5.706992, 6.02535], [4.9424, 4.280244, 8.0338], [4.9424, 5.706992, 10.04225], [3.7068, 6.420366, -0.0], [3.7068, 7.847114, 2.00845], [3.7068, 6.420366, 4.0169], [3.7068, 7.847114, 6.02535], [3.7068, 6.420366, 8.0338], [3.7068, 7.847114, 10.04225]]}}, {"cell": "grain with one V", "site": "in place of one Co, 12 neighbours at 2.49–2.50 Å and the next at 3.47, -1.6 µB", "energy_from_the_grain_eV": 0.0, "dft_version": "0.2.0", "k_mesh": [7, 7, 5], "energy_eV": -490411.73469765275, "stress_GPa": [[-0.6492, -0.0, -0.0], [-0.0, -0.6492, -0.0], [-0.0, -0.0, -0.7008]], "total_site_moment_bohr_magnetons": 176.15, "start_made_by": "relaxation in the learned potential PET-OMat", "start_angstrom": {"symbols": ["V", "Co", "Co", "Co", "Co", "Co", "Co", "Co", "Co", "Co", "Co", "Co", "Co", "Co", "Co", "Co", "Co", "Co", "Co", "Co", "Co", "Co", "Co", "Co", "Co", "Co", "Co", "Co", "Co", "Co", "Co", "Co", "Co", "Co", "Co", "Co", "Co", "Co", "Co", "Co", "Co", "Co", "Co", "Co", "Co", "Co", "Co", "Co", "Co", "Co", "Co", "Co", "Co", "Co", "Co", "Co", "Co", "Co", "Co", "Co", "Co", "Co", "Co", "Co", "Co", "Co", "Co", "Co", "Co", "Co", "Co", "Co", "Co", "Co", "Co", "Co", "Co", "Co", "Co", "Co", "Co", "Co", "Co", "Co", "Co", "Co", "Co", "Co", "Co", "Co", "Co", "Co", "Co", "Co", "Co", "Co"], "cell": [[9.8848, 0.0, 0.0], [-4.9424, 8.560488, 0.0], [0.0, 0.0, 12.0507]], "positions": [[0.000944, 0.003896, 0.004883], [0.000944, 1.444754, 2.02937], [0.000944, 0.003896, 4.010811], [0.000944, 1.428775, 6.030233], [0.000944, 0.003896, 8.049655], [0.000944, 1.444754, 10.031096], [-1.24276, 2.160726, 0.004883], [-1.234893, 3.572676, 2.016662], [-1.237688, 2.144303, 4.026717], [-1.234504, 3.571357, 6.030233], [-1.237688, 2.144303, 8.033749], [-1.234893, 3.572676, 10.043804], [-2.468638, 4.285075, 0.004883], [-2.468721, 5.709729, 2.016662], [-2.470864, 4.283789, 4.022513], [-2.469669, 5.710724, 6.030233], [-2.470864, 4.283789, 8.037953], [-2.468721, 5.709729, 10.043804], [-3.695438, 6.40889, 0.004883], [-3.693637, 7.843956, 2.02937], [-3.707126, 6.421494, 4.026717], [-3.707475, 7.851945, 6.030233], [-3.707126, 6.421494, 8.033749], [-3.693637, 7.843956, 10.031096], [2.490666, 0.002561, 0.004883], [2.463842, 1.425851, 2.003067], [2.473907, 0.00638, 4.026717], [2.47365, 1.431514, 6.030233], [2.473907, 0.00638, 8.033749], [2.463842, 1.425851, 10.057399], [1.244648, 2.160726, 0.004883], [1.236781, 3.572676, 2.016662], [1.239577, 2.144303, 4.026717], [1.236393, 3.571357, 6.030233], [1.239577, 2.144303, 8.033749], [1.236781, 3.572676, 10.043804], [0.000944, 4.28367, 0.004883], [0.000944, 5.710888, 2.013389], [0.000944, 4.284246, 4.022579], [0.000944, 5.710888, 6.030233], [0.000944, 4.284246, 8.037888], [0.000944, 5.710888, 10.047077], [-1.235063, 6.424498, 0.004883], [-1.232884, 7.850261, 2.016662], [-1.234565, 6.42421, 4.022579], [-1.23422, 7.850584, 6.030233], [-1.234565, 6.42421, 8.037888], [-1.232884, 7.850261, 10.043804], [4.943344, 0.002028, 0.004883], [4.943344, 1.429779, 2.012414], [4.943344, 0.004599, 4.022513], [4.943344, 1.431668, 6.030233], [4.943344, 0.004599, 8.037953], [4.943344, 1.429779, 10.048052], [3.708972, 2.144727, 0.004883], [3.706995, 3.571199, 2.012414], [3.707214, 2.143712, 4.018121], [3.708631, 3.570254, 6.030233], [3.707214, 2.143712, 8.042345], [3.706995, 3.571199, 10.048052], [2.470526, 4.285075, 0.004883], [2.470609, 5.709729, 2.016662], [2.472753, 4.283789, 4.022513], [2.471557, 5.710724, 6.030233], [2.472753, 4.283789, 8.037953], [2.470609, 5.709729, 10.043804], [1.236952, 6.424498, 0.004883], [1.234772, 7.850261, 2.016662], [1.236453, 6.42421, 4.022579], [1.236108, 7.850584, 6.030233], [1.236453, 6.42421, 8.037888], [1.234772, 7.850261, 10.043804], [7.396023, 0.002561, 0.004883], [7.422847, 1.425851, 2.003067], [7.412782, 0.00638, 4.026717], [7.413038, 1.431514, 6.030233], [7.412782, 0.00638, 8.033749], [7.422847, 1.425851, 10.057399], [6.177716, 2.144727, 0.004883], [6.179694, 3.571199, 2.012414], [6.179474, 2.143712, 4.018121], [6.178057, 3.570254, 6.030233], [6.179474, 2.143712, 8.042345], [6.179694, 3.571199, 10.048052], [4.943344, 4.282723, 0.004883], [4.943344, 5.720475, 2.003067], [4.943344, 4.284753, 4.018121], [4.943344, 5.709149, 6.030233], [4.943344, 4.284753, 8.042345], [4.943344, 5.720475, 10.057399], [3.697327, 6.40889, 0.004883], [3.695525, 7.843956, 2.02937], [3.709014, 6.421494, 4.026717], [3.709363, 7.851945, 6.030233], [3.709014, 6.421494, 8.033749], [3.695525, 7.843956, 10.031096]]}, "relaxed_by_dft_angstrom": {"symbols": ["V", "Co", "Co", "Co", "Co", "Co", "Co", "Co", "Co", "Co", "Co", "Co", "Co", "Co", "Co", "Co", "Co", "Co", "Co", "Co", "Co", "Co", "Co", "Co", "Co", "Co", "Co", "Co", "Co", "Co", "Co", "Co", "Co", "Co", "Co", "Co", "Co", "Co", "Co", "Co", "Co", "Co", "Co", "Co", "Co", "Co", "Co", "Co", "Co", "Co", "Co", "Co", "Co", "Co", "Co", "Co", "Co", "Co", "Co", "Co", "Co", "Co", "Co", "Co", "Co", "Co", "Co", "Co", "Co", "Co", "Co", "Co", "Co", "Co", "Co", "Co", "Co", "Co", "Co", "Co", "Co", "Co", "Co", "Co", "Co", "Co", "Co", "Co", "Co", "Co", "Co", "Co", "Co", "Co", "Co", "Co"], "cell": [[9.8848, 0.0, 0.0], [-4.9424, 8.560488, 0.0], [0.0, 0.0, 12.0507]], "positions": [[0.000944, 0.003896, 0.004883], [0.000944, 1.44961, 2.038157], [0.000944, 0.003896, 4.010599], [0.000944, 1.430581, 6.030233], [0.000944, 0.003896, 8.049867], [0.000944, 1.44961, 10.022309], [-1.246109, 2.171271, 0.004883], [-1.236277, 3.574776, 2.01584], [-1.238772, 2.145462, 4.028906], [-1.233102, 3.571356, 6.030233], [-1.238772, 2.145462, 8.031561], [-1.236277, 3.574776, 10.044626], [-2.468936, 4.284903, 0.004883], [-2.467594, 5.70748, 2.01584], [-2.47051, 4.283993, 4.025971], [-2.468968, 5.711939, 6.030233], [-2.47051, 4.283993, 8.034495], [-2.467594, 5.70748, 10.044626], [-3.687981, 6.400717, 0.004883], [-3.689431, 7.841528, 2.038157], [-3.706664, 6.419976, 4.028906], [-3.705911, 7.851042, 6.030233], [-3.706664, 6.419976, 8.031561], [-3.689431, 7.841528, 10.022309], [2.501472, 0.000189, 0.004883], [2.463011, 1.425371, 2.002198], [2.475453, 0.006739, 4.028906], [2.474228, 1.431848, 6.030233], [2.475453, 0.006739, 8.031561], [2.463011, 1.425371, 10.058268], [1.247998, 2.171271, 0.004883], [1.238165, 3.574776, 2.01584], [1.24066, 2.145462, 4.028906], [1.23499, 3.571356, 6.030233], [1.24066, 2.145462, 8.031561], [1.238165, 3.574776, 10.044626], [0.000944, 4.2889, 0.004883], [0.000944, 5.710888, 2.017391], [0.000944, 4.283376, 4.023089], [0.000944, 5.710888, 6.030233], [0.000944, 4.283376, 8.037377], [0.000944, 5.710888, 10.043075], [-1.230534, 6.421883, 0.004883], [-1.230373, 7.850409, 2.01584], [-1.235318, 6.424645, 4.023089], [-1.234922, 7.849369, 6.030233], [-1.235318, 6.424645, 8.037377], [-1.230373, 7.850409, 10.044626], [4.943344, 0.002372, 0.004883], [4.943344, 1.430314, 2.014638], [4.943344, 0.00419, 4.025971], [4.943344, 1.431567, 6.030233], [4.943344, 0.00419, 8.034495], [4.943344, 1.430314, 10.045828], [3.71042, 2.145563, 0.004883], [3.707458, 3.570932, 2.014638], [3.708513, 2.144462, 4.016807], [3.708543, 3.570305, 6.030233], [3.708513, 2.144462, 8.043659], [3.707458, 3.570932, 10.045828], [2.470824, 4.284903, 0.004883], [2.469482, 5.70748, 2.01584], [2.472399, 4.283993, 4.025971], [2.470856, 5.711939, 6.030233], [2.472399, 4.283993, 8.034495], [2.469482, 5.70748, 10.044626], [1.232422, 6.421883, 0.004883], [1.232261, 7.850409, 2.01584], [1.237206, 6.424645, 4.023089], [1.23681, 7.849369, 6.030233], [1.237206, 6.424645, 8.037377], [1.232261, 7.850409, 10.044626], [7.385216, 0.000189, 0.004883], [7.423677, 1.425371, 2.002198], [7.411236, 0.006739, 4.028906], [7.41246, 1.431848, 6.030233], [7.411236, 0.006739, 8.031561], [7.423677, 1.425371, 10.058268], [6.176268, 2.145563, 0.004883], [6.179231, 3.570932, 2.014638], [6.178175, 2.144462, 4.016807], [6.178145, 3.570305, 6.030233], [6.178175, 2.144462, 8.043659], [6.179231, 3.570932, 10.045828], [4.943344, 4.281051, 0.004883], [4.943344, 5.721435, 2.002198], [4.943344, 4.283253, 4.016807], [4.943344, 5.708482, 6.030233], [4.943344, 4.283253, 8.043659], [4.943344, 5.721435, 10.058268], [3.68987, 6.400717, 0.004883], [3.69132, 7.841528, 2.038157], [3.708552, 6.419976, 4.028906], [3.707799, 7.851042, 6.030233], [3.708552, 6.419976, 8.031561], [3.69132, 7.841528, 10.022309]]}}, {"cell": "clean (11-22) twin boundary", "dft_version": "0.2.0", "k_mesh": [5, 5, 2], "energy_eV": -410519.5424346271, "stress_GPa": [[1.3604, -0.0, -0.0], [-0.0, 0.4799, -0.1752], [-0.0, -0.1752, 0.0908]], "total_site_moment_bohr_magnetons": 152.52, "start_made_by": "relaxation in the learned potential PET-OMat", "start_angstrom": {"symbols": ["Co", "Co", "Co", "Co", "Co", "Co", "Co", "Co", "Co", "Co", "Co", "Co", "Co", "Co", "Co", "Co", "Co", "Co", "Co", "Co", "Co", "Co", "Co", "Co", "Co", "Co", "Co", "Co", "Co", "Co", "Co", "Co", "Co", "Co", "Co", "Co", "Co", "Co", "Co", "Co", "Co", "Co", "Co", "Co", "Co", "Co", "Co", "Co", "Co", "Co", "Co", "Co", "Co", "Co", "Co", "Co", "Co", "Co", "Co", "Co", "Co", "Co", "Co", "Co", "Co", "Co", "Co", "Co", "Co", "Co", "Co", "Co", "Co", "Co", "Co", "Co", "Co", "Co", "Co", "Co"], "cell": [[4.280244, 4.716176, -0.0], [-4.280244, 4.716176, -0.0], [0.0, 0.786029, 21.322806]], "positions": [[0.723944, 2.575243, 16.57412], [1.429356, 4.933331, 16.57412], [-1.423323, 6.639956, 17.659697], [-0.703622, 8.998044, 17.659697], [-3.556902, 5.983425, 18.693677], [1.429957, 3.625337, 18.693677], [2.86173, 5.321001, 19.757704], [-0.70843, 7.679089, 19.757704], [0.722395, 4.665199, 20.803039], [-2.849339, 7.023287, 20.803039], [2.862517, 3.218918, 0.538792], [-0.709217, 5.577006, 0.538792], [0.721608, 2.563116, 1.584127], [-2.848552, 4.921204, 1.584127], [-1.41678, 6.616868, 2.648154], [3.570079, 4.25878, 2.648154], [0.716799, 1.244161, 3.682134], [1.4365, 3.602249, 3.682134], [-1.416178, 5.308874, 4.767712], [-0.710766, 7.666962, 4.767712], [3.580911, 5.60091, 15.579038], [-1.427612, 7.958998, 15.579038], [0.703545, 3.863299, 14.423604], [-2.830489, 6.221387, 14.423604], [-1.425213, 7.945922, 13.262714], [-0.701731, 5.587834, 13.262714], [0.724181, 2.568097, 12.275909], [1.429119, 4.926185, 12.275909], [-1.421159, 6.626844, 11.177672], [-0.705785, 8.984932, 11.177672], [0.718963, 1.257273, 10.164159], [1.434337, 3.615361, 10.164159], [-1.415941, 5.31602, 9.065922], [-0.711003, 7.674108, 9.065922], [0.714909, 4.65437, 8.079118], [1.438391, 2.296283, 8.079118], [2.843667, 4.020818, 6.918227], [-0.690367, 6.378906, 6.918227], [1.440789, 2.283207, 5.762793], [-3.567734, 4.641295, 5.762793], [0.723944, 7.291419, 16.57412], [-2.850888, 4.933331, 16.57412], [2.856921, 6.639956, 17.659697], [-0.703622, 4.281868, 17.659697], [0.723342, 5.983425, 18.693677], [1.429957, 8.341513, 18.693677], [-1.418514, 5.321001, 19.757704], [-0.70843, 2.962913, 19.757704], [0.722395, 9.381375, 20.803039], [1.430905, 7.023287, 20.803039], [-1.417727, 3.218918, 0.538792], [-0.709217, 0.86083, 0.538792], [0.721608, 7.279292, 1.584127], [1.431692, 4.921204, 1.584127], [-1.41678, 1.900692, 2.648154], [-0.710165, 4.25878, 2.648154], [0.716799, 5.960337, 3.682134], [-2.843743, 3.602249, 3.682134], [2.864065, 5.308874, 4.767712], [-0.710766, 2.950786, 4.767712], [-0.699333, 5.60091, 15.579038], [-1.427612, 3.242822, 15.579038], [0.703545, 8.579475, 14.423604], [1.449755, 6.221387, 14.423604], [-1.425213, 3.229747, 13.262714], [3.578513, 5.587834, 13.262714], [0.724181, 7.284273, 12.275909], [-2.851125, 4.926185, 12.275909], [2.859085, 6.626844, 11.177672], [-0.705785, 4.268756, 11.177672], [0.718963, 5.973449, 10.164159], [-2.845907, 3.615361, 10.164159], [2.864303, 5.31602, 9.065922], [-0.711003, 2.957932, 9.065922], [-3.565335, 4.65437, 8.079118], [1.438391, 7.012458, 8.079118], [-1.436577, 4.020818, 6.918227], [-0.690367, 1.66273, 6.918227], [1.440789, 6.999383, 5.762793], [0.71251, 4.641295, 5.762793]]}, "relaxed_by_dft_angstrom": {"symbols": ["Co", "Co", "Co", "Co", "Co", "Co", "Co", "Co", "Co", "Co", "Co", "Co", "Co", "Co", "Co", "Co", "Co", "Co", "Co", "Co", "Co", "Co", "Co", "Co", "Co", "Co", "Co", "Co", "Co", "Co", "Co", "Co", "Co", "Co", "Co", "Co", "Co", "Co", "Co", "Co", "Co", "Co", "Co", "Co", "Co", "Co", "Co", "Co", "Co", "Co", "Co", "Co", "Co", "Co", "Co", "Co", "Co", "Co", "Co", "Co", "Co", "Co", "Co", "Co", "Co", "Co", "Co", "Co", "Co", "Co", "Co", "Co", "Co", "Co", "Co", "Co", "Co", "Co", "Co", "Co"], "cell": [[4.280244, 4.716176, 0.0], [-4.280244, 4.716176, 0.0], [0.0, 0.786029, 21.322806]], "positions": [[0.732962, 2.529974, 16.562484], [1.420337, 4.888062, 16.562484], [-1.426936, 6.599823, 17.658093], [-0.700009, 8.957911, 17.658093], [-3.56011, 5.962594, 18.68955], [1.433165, 3.604506, 18.68955], [2.861705, 5.31477, 19.758347], [-0.708406, 7.672858, 19.758347], [0.724321, 4.660887, 20.80102], [-2.851266, 7.018975, 20.80102], [2.864443, 3.22323, 0.540811], [-0.711144, 5.581318, 0.540811], [0.721583, 2.569347, 1.583484], [-2.848528, 4.927435, 1.583484], [-1.419988, 6.637699, 2.652281], [3.573287, 4.279611, 2.652281], [0.713186, 1.284294, 3.683738], [1.440113, 3.642382, 3.683738], [-1.40716, 5.354143, 4.779347], [-0.719785, 7.712231, 4.779347], [3.563577, 5.572901, 15.574572], [-1.410278, 7.930989, 15.574572], [0.697778, 3.814383, 14.421093], [-2.824722, 6.172471, 14.421093], [-1.410593, 7.943969, 13.262418], [-0.716351, 5.585881, 13.262418], [0.733114, 2.537089, 12.284213], [1.420186, 4.895177, 12.284213], [-1.429402, 6.611504, 11.176826], [-0.697543, 8.969592, 11.176826], [0.71072, 1.272613, 10.165005], [1.442579, 3.630701, 10.165005], [-1.407008, 5.347028, 9.057618], [-0.719936, 7.705116, 9.057618], [0.729529, 4.656324, 8.079413], [1.423771, 2.298236, 8.079413], [2.8379, 4.069734, 6.920738], [-0.6846, 6.427822, 6.920738], [1.423455, 2.311216, 5.76726], [-3.5504, 4.669304, 5.76726], [0.732962, 7.24615, 16.562484], [-2.859907, 4.888062, 16.562484], [2.853308, 6.599823, 17.658093], [-0.700009, 4.241735, 17.658093], [0.720134, 5.962594, 18.68955], [1.433165, 8.320682, 18.68955], [-1.418539, 5.31477, 19.758347], [-0.708406, 2.956682, 19.758347], [0.724321, 9.377063, 20.80102], [1.428978, 7.018975, 20.80102], [-1.415801, 3.22323, 0.540811], [-0.711144, 0.865142, 0.540811], [0.721583, 7.285523, 1.583484], [1.431716, 4.927435, 1.583484], [-1.419988, 1.921523, 2.652281], [-0.706957, 4.279611, 2.652281], [0.713186, 6.00047, 3.683738], [-2.840131, 3.642382, 3.683738], [2.873084, 5.354143, 4.779347], [-0.719785, 2.996055, 4.779347], [-0.716667, 5.572901, 15.574572], [-1.410278, 3.214813, 15.574572], [0.697778, 8.530559, 14.421093], [1.455522, 6.172471, 14.421093], [-1.410593, 3.227793, 13.262418], [3.563893, 5.585881, 13.262418], [0.733114, 7.253265, 12.284213], [-2.860058, 4.895177, 12.284213], [2.850842, 6.611504, 11.176826], [-0.697543, 4.253416, 11.176826], [0.71072, 5.988789, 10.165005], [-2.837665, 3.630701, 10.165005], [2.873236, 5.347028, 9.057618], [-0.719936, 2.98894, 9.057618], [-3.550715, 4.656324, 8.079413], [1.423771, 7.014412, 8.079413], [-1.442344, 4.069734, 6.920738], [-0.6846, 1.711646, 6.920738], [1.423455, 7.027392, 5.76726], [0.729844, 4.669304, 5.76726]]}}, {"cell": "(11-22) twin boundary with one V", "site": "in place of one Co, 0.0 Å from site 3, with like sites only 2.48 Å apart, 12 neighbours at 2.51–2.57 Å and the next at 3.44, -1.7 µB", "energy_from_the_grain_eV": -0.108, "dft_version": "0.2.0", "k_mesh": [5, 5, 2], "energy_eV": -408305.13121224387, "stress_GPa": [[0.6574, -0.203, -0.0046], [-0.203, -0.0113, -0.0089], [-0.0046, -0.0089, -0.442]], "total_site_moment_bohr_magnetons": 147.66, "start_made_by": "relaxation in the learned potential PET-OMat", "start_angstrom": {"symbols": ["Co", "Co", "Co", "Co", "Co", "Co", "Co", "Co", "Co", "Co", "Co", "Co", "Co", "Co", "Co", "Co", "Co", "Co", "Co", "Co", "Co", "Co", "Co", "Co", "Co", "Co", "Co", "Co", "Co", "Co", "Co", "Co", "Co", "Co", "Co", "Co", "Co", "Co", "Co", "Co", "Co", "Co", "Co", "Co", "Co", "Co", "Co", "Co", "Co", "Co", "Co", "Co", "Co", "Co", "Co", "Co", "Co", "Co", "Co", "Co", "Co", "Co", "Co", "V", "Co", "Co", "Co", "Co", "Co", "Co", "Co", "Co", "Co", "Co", "Co", "Co", "Co", "Co", "Co", "Co"], "cell": [[4.280244, 4.716176, 0.0], [-4.280244, 4.716176, 0.0], [0.0, 0.786029, 21.322806]], "positions": [[0.74572, 2.529604, 16.573887], [1.422086, 4.878633, 16.582939], [-1.422489, 6.60085, 17.667241], [-0.698771, 8.959917, 17.668998], [-3.55837, 5.962271, 18.697574], [1.437013, 3.602276, 18.701631], [2.863787, 5.316041, 19.765256], [-0.704055, 7.673829, 19.766673], [0.72592, 4.660332, 20.809143], [-2.848636, 7.01846, 20.809573], [2.866616, 3.223998, 0.546939], [-0.708837, 5.581898, 0.547645], [0.723882, 2.568939, 1.590057], [-2.84585, 4.927095, 1.59032], [-1.417845, 6.637494, 2.658148], [3.575679, 4.279574, 2.657482], [0.715217, 1.283617, 3.689573], [1.442916, 3.642081, 3.688125], [-1.404844, 5.354245, 4.78418], [-0.717201, 7.71316, 4.783444], [3.589973, 5.573208, 15.587765], [-1.400574, 7.943508, 15.57702], [0.674649, 3.786365, 14.426051], [-2.813131, 6.171335, 14.425702], [-1.400537, 7.964519, 13.270868], [-0.734348, 5.591168, 13.260299], [0.746611, 2.543292, 12.283104], [1.423352, 4.891411, 12.273405], [-1.425086, 6.619855, 11.177516], [-0.695383, 8.977959, 11.175298], [0.712874, 1.279425, 10.168011], [1.446671, 3.635264, 10.161552], [-1.403523, 5.355391, 9.060379], [-0.7151, 7.71301, 9.059405], [0.731366, 4.662733, 8.081471], [1.426483, 2.303671, 8.081079], [2.839664, 4.073721, 6.92522], [-0.681536, 6.431275, 6.92323], [1.426516, 2.310518, 5.770182], [-3.548179, 4.667244, 5.771325], [0.726516, 7.248686, 16.579968], [-2.852768, 4.877271, 16.573488], [2.851701, 6.597437, 17.650504], [-0.693307, 4.242615, 17.672399], [0.72373, 5.963501, 18.699421], [1.438354, 8.321012, 18.70186], [-1.415897, 5.316263, 19.765968], [-0.706817, 2.954694, 19.76366], [0.726753, 9.377486, 20.808925], [1.431705, 7.018634, 20.809205], [-1.413496, 3.222742, 0.547161], [-0.708323, 0.865867, 0.547475], [0.723708, 7.285261, 1.589908], [1.434256, 4.927389, 1.589571], [-1.417805, 1.921053, 2.65808], [-0.704486, 4.279541, 2.657359], [0.715081, 5.999638, 3.688883], [-2.837315, 3.642348, 3.688099], [2.875742, 5.353998, 4.784027], [-0.717207, 2.997213, 4.783215], [-0.735591, 5.570528, 15.585232], [-1.393624, 3.221782, 15.589687], [0.71722, 8.551, 14.426206], [1.474048, 6.151472, 14.425976], [-1.394635, 3.242656, 13.257166], [3.591895, 5.593774, 13.257134], [0.726688, 7.261553, 12.27658], [-2.852403, 4.889897, 12.28285], [2.849327, 6.616386, 11.19476], [-0.689437, 4.260919, 11.171903], [0.715699, 5.996925, 10.164835], [-2.831736, 3.637627, 10.161897], [2.875694, 5.355139, 9.0612], [-0.71851, 2.993445, 9.06201], [-3.547715, 4.664901, 8.082058], [1.425559, 7.021036, 8.079762], [-1.440178, 4.072551, 6.924988], [-0.680977, 1.715067, 6.923603], [1.426889, 7.025929, 5.769352], [0.732003, 4.667853, 5.770932]]}, "relaxed_by_dft_angstrom": {"symbols": ["Co", "Co", "Co", "Co", "Co", "Co", "Co", "Co", "Co", "Co", "Co", "Co", "Co", "Co", "Co", "Co", "Co", "Co", "Co", "Co", "Co", "Co", "Co", "Co", "Co", "Co", "Co", "Co", "Co", "Co", "Co", "Co", "Co", "Co", "Co", "Co", "Co", "Co", "Co", "Co", "Co", "Co", "Co", "Co", "Co", "Co", "Co", "Co", "Co", "Co", "Co", "Co", "Co", "Co", "Co", "Co", "Co", "Co", "Co", "Co", "Co", "Co", "Co", "V", "Co", "Co", "Co", "Co", "Co", "Co", "Co", "Co", "Co", "Co", "Co", "Co", "Co", "Co", "Co", "Co"], "cell": [[4.280244, 4.716176, 0.0], [-4.280244, 4.716176, 0.0], [0.0, 0.786029, 21.322806]], "positions": [[0.750166, 2.521189, 16.578629], [1.420847, 4.870388, 16.595437], [-1.420583, 6.588214, 17.669177], [-0.700719, 8.952671, 17.675886], [-3.55906, 5.958947, 18.703042], [1.439161, 3.597328, 18.711502], [2.863519, 5.311809, 19.773034], [-0.70459, 7.666789, 19.772232], [0.723689, 4.65548, 20.811349], [-2.848119, 7.012442, 20.814141], [2.864437, 3.224304, 0.55054], [-0.708342, 5.583347, 0.552253], [0.72224, 2.571988, 1.590327], [-2.845848, 4.929593, 1.589094], [-1.420892, 6.639739, 2.658101], [3.577099, 4.281089, 2.657298], [0.713657, 1.292703, 3.688652], [1.442809, 3.65162, 3.688875], [-1.404951, 5.363087, 4.783267], [-0.718322, 7.722392, 4.783269], [3.601008, 5.560918, 15.598895], [-1.39499, 7.939897, 15.58262], [0.678271, 3.778617, 14.428034], [-2.809033, 6.173574, 14.428097], [-1.397096, 7.977111, 13.264853], [-0.736312, 5.592688, 13.252862], [0.751101, 2.542716, 12.280236], [1.418918, 4.892635, 12.262918], [-1.424565, 6.610476, 11.17527], [-0.697535, 8.974656, 11.169084], [0.711305, 1.281285, 10.162677], [1.448655, 3.636197, 10.152112], [-1.40305, 5.353592, 9.05124], [-0.719442, 7.709089, 9.051395], [0.729533, 4.651842, 8.08054], [1.4255, 2.291911, 8.077813], [2.837785, 4.083245, 6.919572], [-0.681916, 6.441748, 6.917854], [1.424698, 2.320365, 5.765156], [-3.548795, 4.678038, 5.768299], [0.72491, 7.249284, 16.596717], [-2.850655, 4.866688, 16.581833], [2.851869, 6.591171, 17.657994], [-0.692824, 4.231156, 17.680032], [0.723593, 5.958178, 18.70655], [1.440318, 8.316078, 18.710564], [-1.416631, 5.312187, 19.772928], [-0.704571, 2.946267, 19.770592], [0.724566, 9.372706, 20.811223], [1.431681, 7.014754, 20.814356], [-1.415564, 3.223602, 0.549478], [-0.708587, 0.8665, 0.552803], [0.721651, 7.288614, 1.590648], [1.43417, 4.929064, 1.590025], [-1.421221, 1.923667, 2.657432], [-0.703103, 4.280598, 2.656998], [0.713181, 6.008902, 3.688146], [-2.837556, 3.652443, 3.688545], [2.875677, 5.363547, 4.782506], [-0.7185, 3.006379, 4.78359], [-0.73697, 5.556341, 15.592867], [-1.389596, 3.212853, 15.596718], [0.720011, 8.578732, 14.42712], [1.464773, 6.170572, 14.42872], [-1.390434, 3.246951, 13.252452], [3.602517, 5.594701, 13.248632], [0.724593, 7.270465, 12.262852], [-2.851068, 4.886896, 12.27731], [2.847682, 6.612427, 11.188264], [-0.689397, 4.251878, 11.166152], [0.712999, 5.996943, 10.157809], [-2.83077, 3.637412, 10.154714], [2.876095, 5.354099, 9.051803], [-0.717866, 2.988114, 9.053822], [-3.550109, 4.653349, 8.082615], [1.424859, 7.01141, 8.076378], [-1.442377, 4.082479, 6.920618], [-0.68221, 1.724183, 6.918242], [1.425534, 7.036487, 5.762624], [0.732135, 4.678477, 5.766713]]}}, {"cell": "(11-22) twin boundary with one V", "site": "in place of one Co, 0.1 Å from site 1, with like sites only 2.31 Å apart, 11 neighbours at 2.33–2.57 Å and the next at 3.26, -1.5 µB", "energy_from_the_grain_eV": -0.039, "dft_version": "0.2.0", "k_mesh": [5, 5, 2], "energy_eV": -408305.06295196235, "stress_GPa": [[0.7229, 0.0374, 0.0718], [0.0374, 0.0157, -0.1036], [0.0718, -0.1036, -0.4158]], "total_site_moment_bohr_magnetons": 147.74, "start_made_by": "relaxation in the learned potential PET-OMat", "start_angstrom": {"symbols": ["Co", "Co", "Co", "Co", "Co", "Co", "Co", "Co", "Co", "Co", "Co", "Co", "Co", "Co", "Co", "Co", "Co", "Co", "Co", "Co", "Co", "Co", "Co", "Co", "Co", "Co", "Co", "Co", "Co", "Co", "Co", "Co", "Co", "Co", "Co", "Co", "Co", "Co", "Co", "Co", "Co", "Co", "Co", "Co", "Co", "Co", "Co", "Co", "Co", "Co", "Co", "Co", "Co", "Co", "Co", "Co", "Co", "Co", "Co", "Co", "Co", "Co", "Co", "Co", "Co", "Co", "Co", "Co", "Co", "Co", "Co", "Co", "Co", "Co", "Co", "Co", "Co", "Co", "Co", "V"], "cell": [[4.280244, 4.716176, 0.0], [-4.280244, 4.716176, 0.0], [0.0, 0.786029, 21.322806]], "positions": [[0.737229, 2.530053, 16.567755], [1.42516, 4.889017, 16.566712], [-1.420847, 6.598494, 17.663603], [-0.694167, 8.957268, 17.661779], [-3.552948, 5.961422, 18.693495], [1.440396, 3.604106, 18.692795], [2.870495, 5.312938, 19.76276], [-0.699739, 7.671267, 19.762076], [0.734758, 4.6596, 20.804973], [-2.841251, 7.017409, 20.803227], [2.874988, 3.220266, 0.544318], [-0.699083, 5.578482, 0.544685], [0.731595, 2.566782, 1.583001], [-2.83485, 4.924952, 1.584419], [-1.406047, 6.632675, 2.653743], [3.585336, 4.275389, 2.653666], [0.725677, 1.288906, 3.68233], [1.456865, 3.63667, 3.680998], [-1.394815, 5.342051, 4.776685], [-0.719478, 7.703711, 4.788826], [3.56578, 5.572815, 15.5799], [-1.407375, 7.928715, 15.579881], [0.698376, 3.817724, 14.427545], [-2.82416, 6.1751, 14.426072], [-1.413096, 7.952397, 13.267793], [-0.71765, 5.592593, 13.267704], [0.727998, 2.543977, 12.293577], [1.417272, 4.902644, 12.290732], [-1.434309, 6.618857, 11.187144], [-0.700366, 8.98058, 11.181633], [0.70354, 1.285089, 10.167935], [1.441074, 3.631679, 10.183064], [-1.42127, 5.364483, 9.063321], [-0.725451, 7.712495, 9.071835], [0.708196, 4.657212, 8.131041], [1.405588, 2.332888, 8.06827], [2.867062, 4.056369, 6.933158], [-0.690513, 6.432009, 6.936662], [1.444093, 2.264864, 5.765715], [-3.550498, 4.664756, 5.765932], [0.737212, 7.246177, 16.567912], [-2.855191, 4.888713, 16.566473], [2.859351, 6.598667, 17.664016], [-0.694369, 4.241158, 17.661654], [0.727038, 5.961281, 18.694226], [1.440292, 8.320118, 18.692929], [-1.409853, 5.312423, 19.762885], [-0.699427, 2.956156, 19.762252], [0.733575, 9.375845, 20.803331], [1.439527, 7.018418, 20.803731], [-1.403926, 3.222574, 0.546004], [-0.700015, 0.863145, 0.544773], [0.733656, 7.282942, 1.585673], [1.4443, 4.925681, 1.585925], [-1.409278, 1.919702, 2.652988], [-0.688067, 4.279991, 2.667051], [0.72533, 6.006908, 3.681373], [-2.83017, 3.646056, 3.679185], [2.900327, 5.359651, 4.771119], [-0.707092, 2.99281, 4.781321], [-0.713978, 5.572401, 15.579554], [-1.407533, 3.212449, 15.579658], [0.698594, 8.535123, 14.427147], [1.454668, 6.17653, 14.425842], [-1.413513, 3.236685, 13.267147], [3.562185, 5.593693, 13.269206], [0.729763, 7.263288, 12.290579], [-2.863016, 4.902304, 12.286457], [2.845611, 6.620292, 11.183235], [-0.702029, 4.260854, 11.178518], [0.706708, 6.003764, 10.177035], [-2.844939, 3.638952, 10.162289], [2.860112, 5.352567, 9.057846], [-0.739008, 2.990998, 9.062526], [-3.555561, 4.679881, 8.085036], [1.402522, 7.007275, 8.062164], [-1.467037, 4.076393, 6.945286], [-0.697251, 1.719103, 6.90996], [1.434917, 7.053282, 5.750086], [0.775044, 4.659339, 5.829862]]}, "relaxed_by_dft_angstrom": {"symbols": ["Co", "Co", "Co", "Co", "Co", "Co", "Co", "Co", "Co", "Co", "Co", "Co", "Co", "Co", "Co", "Co", "Co", "Co", "Co", "Co", "Co", "Co", "Co", "Co", "Co", "Co", "Co", "Co", "Co", "Co", "Co", "Co", "Co", "Co", "Co", "Co", "Co", "Co", "Co", "Co", "Co", "Co", "Co", "Co", "Co", "Co", "Co", "Co", "Co", "Co", "Co", "Co", "Co", "Co", "Co", "Co", "Co", "Co", "Co", "Co", "Co", "Co", "Co", "Co", "Co", "Co", "Co", "Co", "Co", "Co", "Co", "Co", "Co", "Co", "Co", "Co", "Co", "Co", "Co", "V"], "cell": [[4.280244, 4.716176, 0.0], [-4.280244, 4.716176, 0.0], [0.0, 0.786029, 21.322806]], "positions": [[0.739545, 2.519529, 16.56748], [1.426076, 4.878735, 16.565921], [-1.421527, 6.590329, 17.662073], [-0.692612, 8.948035, 17.660884], [-3.554727, 5.958853, 18.693472], [1.442816, 3.602109, 18.692196], [2.8691, 5.309984, 19.759788], [-0.698341, 7.669241, 19.76036], [0.733243, 4.659361, 20.800181], [-2.840849, 7.017183, 20.799445], [2.87319, 3.225835, 0.539661], [-0.70091, 5.58308, 0.53731], [0.73031, 2.571567, 1.573348], [-2.835741, 4.930176, 1.576261], [-1.405729, 6.63591, 2.646948], [3.581234, 4.281215, 2.648505], [0.723285, 1.293107, 3.667679], [1.453169, 3.63904, 3.670507], [-1.402914, 5.338031, 4.761809], [-0.728832, 7.706295, 4.785269], [3.567265, 5.562348, 15.58589], [-1.404578, 7.918424, 15.582638], [0.699669, 3.807238, 14.433255], [-2.819561, 6.165308, 14.429218], [-1.411314, 7.967595, 13.267897], [-0.715054, 5.602685, 13.270527], [0.730529, 2.545752, 12.300742], [1.416972, 4.905845, 12.297248], [-1.431166, 6.614488, 11.198585], [-0.694276, 8.983239, 11.187568], [0.702536, 1.29773, 10.168908], [1.450902, 3.633795, 10.192089], [-1.424576, 5.37721, 9.07061], [-0.718424, 7.712287, 9.079849], [0.698249, 4.659363, 8.166748], [1.404454, 2.352261, 8.068086], [2.890236, 4.042348, 6.95075], [-0.701261, 6.429239, 6.936999], [1.442072, 2.243044, 5.755899], [-3.556273, 4.668982, 5.76302], [0.739185, 7.236885, 16.566528], [-2.854877, 4.878525, 16.565893], [2.858434, 6.59116, 17.662495], [-0.691974, 4.231814, 17.660589], [0.725653, 5.959397, 18.692359], [1.442268, 8.318288, 18.692616], [-1.410944, 5.30989, 19.758936], [-0.698288, 2.954566, 19.760704], [0.732187, 9.375698, 20.798992], [1.440571, 7.016974, 20.799174], [-1.408038, 3.226469, 0.538692], [-0.70036, 0.86574, 0.538471], [0.730061, 7.286647, 1.575817], [1.440623, 4.934154, 1.581436], [-1.413256, 1.925264, 2.642916], [-0.690456, 4.277929, 2.65325], [0.726415, 6.010533, 3.681699], [-2.837506, 3.650157, 3.671848], [2.904061, 5.367918, 4.766606], [-0.712745, 2.991291, 4.770659], [-0.71299, 5.561589, 15.585185], [-1.404744, 3.201725, 15.582517], [0.699917, 8.526011, 14.430148], [1.457686, 6.167697, 14.430311], [-1.411366, 3.252207, 13.267399], [3.563874, 5.604019, 13.273368], [0.733243, 7.268319, 12.300429], [-2.862082, 4.908549, 12.289346], [2.847647, 6.619767, 11.192053], [-0.696401, 4.262053, 11.180124], [0.71209, 6.014427, 10.182617], [-2.842002, 3.64616, 10.167869], [2.864455, 5.353433, 9.059129], [-0.745383, 2.992873, 9.066956], [-3.550718, 4.682858, 8.094829], [1.398918, 7.00461, 8.061213], [-1.476196, 4.075281, 6.945994], [-0.700657, 1.716373, 6.918744], [1.436575, 7.070879, 5.739068], [0.773977, 4.647366, 5.842406]]}}, {"cell": "(11-22) twin boundary with one V", "site": "in place of one Co, 0.0 Å from site 5, with like sites only 2.46 Å apart, 12 neighbours at 2.48–2.52 Å and the next at 3.43, -1.6 µB", "energy_from_the_grain_eV": -0.011, "dft_version": "0.2.0", "k_mesh": [5, 5, 2], "energy_eV": -408305.0341363769, "stress_GPa": [[0.6455, 0.0215, -0.0305], [0.0215, -0.0379, 0.0583], [-0.0305, 0.0583, -0.5011]], "total_site_moment_bohr_magnetons": 147.76, "start_made_by": "relaxation in the learned potential PET-OMat", "start_angstrom": {"symbols": ["Co", "Co", "Co", "Co", "Co", "Co", "Co", "Co", "Co", "Co", "Co", "Co", "Co", "Co", "Co", "Co", "Co", "Co", "Co", "Co", "Co", "Co", "Co", "Co", "Co", "Co", "Co", "Co", "Co", "Co", "Co", "Co", "Co", "Co", "Co", "Co", "Co", "Co", "Co", "Co", "Co", "Co", "Co", "Co", "Co", "Co", "Co", "Co", "Co", "Co", "Co", "Co", "Co", "Co", "Co", "V", "Co", "Co", "Co", "Co", "Co", "Co", "Co", "Co", "Co", "Co", "Co", "Co", "Co", "Co", "Co", "Co", "Co", "Co", "Co", "Co", "Co", "Co", "Co", "Co"], "cell": [[4.280244, 4.716176, 0.0], [-4.280244, 4.716176, 0.0], [0.0, 0.786029, 21.322806]], "positions": [[0.734522, 2.529472, 16.566368], [1.42281, 4.887494, 16.565084], [-1.425361, 6.598582, 17.660395], [-0.697629, 8.957779, 17.658863], [-3.557469, 5.958964, 18.691942], [1.434729, 3.605793, 18.692701], [2.863313, 5.313234, 19.762023], [-0.705969, 7.674327, 19.755934], [0.723071, 4.660965, 20.817548], [-2.844588, 7.016336, 20.79669], [2.874819, 3.225474, 0.541634], [-0.706206, 5.593012, 0.527734], [0.742078, 2.557999, 1.578301], [-2.858086, 4.924983, 1.577119], [-1.415123, 6.654721, 2.652615], [3.582351, 4.280296, 2.65629], [0.726032, 1.29097, 3.680749], [1.460144, 3.639896, 3.698434], [-1.411896, 5.362475, 4.804615], [-0.71377, 7.700144, 4.783559], [3.565007, 5.571648, 15.57674], [-1.408608, 7.928427, 15.578795], [0.699371, 3.816512, 14.425392], [-2.823245, 6.174624, 14.425546], [-1.409115, 7.95004, 13.267459], [-0.713605, 5.593136, 13.266994], [0.735432, 2.543869, 12.289616], [1.4237, 4.901818, 12.289706], [-1.427222, 6.618329, 11.182268], [-0.694197, 8.976217, 11.184141], [0.713748, 1.278942, 10.172011], [1.445025, 3.638271, 10.170896], [-1.402267, 5.352549, 9.065174], [-0.716844, 7.713004, 9.066292], [0.736039, 4.664358, 8.079396], [1.42773, 2.304233, 8.090429], [2.839191, 4.073241, 6.928073], [-0.677594, 6.433026, 6.933396], [1.423002, 2.316041, 5.780974], [-3.546228, 4.67271, 5.775302], [0.734565, 7.244653, 16.566804], [-2.85772, 4.887419, 16.56481], [2.855423, 6.597096, 17.660618], [-0.698192, 4.240865, 17.658954], [0.72153, 5.959395, 18.69335], [1.436884, 8.3186, 18.690519], [-1.415346, 5.311995, 19.7579], [-0.701638, 2.953407, 19.753858], [0.726467, 9.3741, 20.801682], [1.430175, 7.015454, 20.798552], [-1.41839, 3.215561, 0.526368], [-0.704859, 0.877637, 0.545466], [0.734892, 7.278607, 1.595303], [1.450996, 4.929854, 1.576777], [-1.416687, 1.903135, 2.660649], [-0.70256, 4.277199, 2.658725], [0.732263, 6.008986, 3.699207], [-2.852731, 3.643378, 3.69988], [2.882929, 5.350573, 4.789455], [-0.716281, 2.983373, 4.803213], [-0.71508, 5.571268, 15.577595], [-1.408954, 3.211795, 15.578466], [0.699569, 8.532822, 14.425382], [1.456489, 6.174674, 14.425358], [-1.409411, 3.233909, 13.267203], [3.566839, 5.59372, 13.266659], [0.73497, 7.259357, 12.289515], [-2.85685, 4.901712, 12.290463], [2.853211, 6.618326, 11.182361], [-0.694007, 4.260292, 11.184013], [0.713807, 5.994594, 10.170622], [-2.834169, 3.637891, 10.173148], [2.876589, 5.352568, 9.066377], [-0.715003, 2.997337, 9.065812], [-3.546829, 4.662785, 8.086996], [1.427538, 7.023477, 8.09148], [-1.438086, 4.07383, 6.931443], [-0.681135, 1.712244, 6.932752], [1.428625, 7.027222, 5.781771], [0.726118, 4.667265, 5.758305]]}, "relaxed_by_dft_angstrom": {"symbols": ["Co", "Co", "Co", "Co", "Co", "Co", "Co", "Co", "Co", "Co", "Co", "Co", "Co", "Co", "Co", "Co", "Co", "Co", "Co", "Co", "Co", "Co", "Co", "Co", "Co", "Co", "Co", "Co", "Co", "Co", "Co", "Co", "Co", "Co", "Co", "Co", "Co", "Co", "Co", "Co", "Co", "Co", "Co", "Co", "Co", "Co", "Co", "Co", "Co", "Co", "Co", "Co", "Co", "Co", "Co", "V", "Co", "Co", "Co", "Co", "Co", "Co", "Co", "Co", "Co", "Co", "Co", "Co", "Co", "Co", "Co", "Co", "Co", "Co", "Co", "Co", "Co", "Co", "Co", "Co"], "cell": [[4.280244, 4.716176, 0.0], [-4.280244, 4.716176, 0.0], [0.0, 0.786029, 21.322806]], "positions": [[0.733526, 2.522251, 16.562953], [1.420389, 4.879137, 16.559008], [-1.428826, 6.592405, 17.656413], [-0.698011, 8.953097, 17.653659], [-3.560511, 5.95804, 18.685254], [1.437606, 3.609487, 18.688719], [2.861599, 5.314769, 19.758942], [-0.704587, 7.673238, 19.746048], [0.723171, 4.663231, 20.81192], [-2.844692, 7.020767, 20.786194], [2.878421, 3.232221, 0.535963], [-0.709384, 5.604761, 0.515885], [0.748423, 2.556556, 1.569113], [-2.864663, 4.931997, 1.567188], [-1.413631, 6.664825, 2.65175], [3.588563, 4.281782, 2.653902], [0.728034, 1.299598, 3.68485], [1.472562, 3.643102, 3.7031], [-1.411592, 5.370788, 4.817417], [-0.714963, 7.700531, 4.787753], [3.564071, 5.562994, 15.579279], [-1.409253, 7.919753, 15.578782], [0.696822, 3.805706, 14.425825], [-2.823287, 6.165713, 14.426162], [-1.409388, 7.9589, 13.265308], [-0.714464, 5.601907, 13.264281], [0.736025, 2.542874, 12.29244], [1.421974, 4.900644, 12.294289], [-1.430852, 6.613996, 11.184212], [-0.693109, 8.970599, 11.186648], [0.71021, 1.281341, 10.176094], [1.446772, 3.644038, 10.171723], [-1.40074, 5.351603, 9.067397], [-0.716463, 7.71406, 9.065926], [0.738507, 4.657948, 8.079762], [1.429138, 2.294764, 8.100878], [2.838698, 4.078261, 6.928969], [-0.677262, 6.440689, 6.939828], [1.419873, 2.319073, 5.788364], [-3.547565, 4.672005, 5.777112], [0.7331, 7.237622, 16.562426], [-2.85906, 4.878118, 16.558482], [2.852023, 6.592094, 17.656761], [-0.697919, 4.234253, 17.653271], [0.720042, 5.95942, 18.687398], [1.437732, 8.321336, 18.687562], [-1.415035, 5.314713, 19.754439], [-0.70108, 2.953318, 19.747533], [0.72594, 9.380798, 20.797749], [1.429415, 7.018775, 20.790535], [-1.420248, 3.218522, 0.51523], [-0.703801, 0.887304, 0.53863], [0.737773, 7.280357, 1.589086], [1.463082, 4.934858, 1.569357], [-1.416453, 1.896353, 2.66001], [-0.699091, 4.279121, 2.658536], [0.738265, 6.021792, 3.70635], [-2.859125, 3.645284, 3.709679], [2.885786, 5.352124, 4.795291], [-0.726041, 2.979511, 4.820905], [-0.716904, 5.562986, 15.577678], [-1.409773, 3.203026, 15.57809], [0.696952, 8.52194, 14.425693], [1.457089, 6.164591, 14.426164], [-1.410181, 3.24235, 13.264976], [3.565272, 5.601506, 13.26531], [0.73571, 7.258452, 12.292406], [-2.859399, 4.900897, 12.295908], [2.850464, 6.614018, 11.184532], [-0.692595, 4.254461, 11.189297], [0.709526, 5.997227, 10.174529], [-2.832374, 3.643897, 10.175561], [2.877698, 5.351159, 9.068175], [-0.71363, 2.998791, 9.067088], [-3.544565, 4.657032, 8.091278], [1.430501, 7.015194, 8.107217], [-1.436804, 4.07818, 6.936581], [-0.680097, 1.715827, 6.945729], [1.423881, 7.02796, 5.794634], [0.725827, 4.667665, 5.755624]]}}, {"cell": "clean (10-13) twin boundary", "dft_version": "0.2.0", "k_mesh": [5, 4, 2], "energy_eV": -492624.10364061885, "stress_GPa": [[1.2645, -0.041, 0.0491], [-0.041, -0.2056, 0.6245], [0.0491, 0.6245, -1.3736]], "total_site_moment_bohr_magnetons": 182.85, "start_made_by": "relaxation in the learned potential PET-OMat", "start_angstrom": {"symbols": ["Co", "Co", "Co", "Co", "Co", "Co", "Co", "Co", "Co", "Co", "Co", "Co", "Co", "Co", "Co", "Co", "Co", "Co", "Co", "Co", "Co", "Co", "Co", "Co", "Co", "Co", "Co", "Co", "Co", "Co", "Co", "Co", "Co", "Co", "Co", "Co", "Co", "Co", "Co", "Co", "Co", "Co", "Co", "Co", "Co", "Co", "Co", "Co", "Co", "Co", "Co", "Co", "Co", "Co", "Co", "Co", "Co", "Co", "Co", "Co", "Co", "Co", "Co", "Co", "Co", "Co", "Co", "Co", "Co", "Co", "Co", "Co", "Co", "Co", "Co", "Co", "Co", "Co", "Co", "Co", "Co", "Co", "Co", "Co", "Co", "Co", "Co", "Co", "Co", "Co", "Co", "Co", "Co", "Co", "Co", "Co"], "cell": [[7.4136, -0.0, -0.0], [-1.2356, 7.573413, -0.0], [-1.215007, 3.408036, 18.323157]], "positions": [[-0.071308, 6.622977, 14.481164], [2.400143, 10.134631, 14.23582], [1.165683, 8.470798, 15.61734], [-0.070311, 4.372035, 15.399248], [2.402095, 10.296046, 16.721732], [1.16606, 6.199172, 16.549107], [-0.068477, 4.54036, 17.865821], [-0.068237, 8.03134, 17.679883], [2.383431, 2.960263, 0.669732], [2.383671, 6.451243, 0.483794], [1.149134, 4.792431, 1.800508], [-0.086902, 0.695556, 1.627882], [2.385504, 6.619567, 2.950367], [1.149511, 2.520805, 2.732275], [-0.084949, 0.856972, 4.113794], [2.386501, 4.368625, 3.86845], [3.635179, 8.303129, 13.210129], [1.162331, 4.779273, 13.293184], [-0.075213, 2.949952, 12.064503], [-0.074289, 6.498415, 12.054003], [1.15883, 4.775444, 10.830948], [1.159183, 8.288173, 10.879035], [2.392717, 6.615387, 9.615849], [1.15929, 2.550564, 9.904503], [1.155904, 8.441039, 8.445111], [-0.077523, 4.376215, 8.733765], [1.156011, 2.70343, 7.470579], [1.156364, 6.216159, 7.518666], [2.389483, 4.493188, 6.295611], [2.390407, 8.041651, 6.285111], [1.152863, 6.21233, 5.05643], [1.151215, 2.688474, 5.139485], [2.399892, 6.622977, 14.481164], [4.871343, 10.134631, 14.23582], [3.636883, 8.470798, 15.61734], [2.400889, 4.372035, 15.399248], [4.873295, 10.296046, 16.721732], [3.63726, 6.199172, 16.549107], [2.402723, 4.54036, 17.865821], [2.402963, 8.03134, 17.679883], [4.854631, 2.960263, 0.669732], [4.854871, 6.451243, 0.483794], [3.620334, 4.792431, 1.800508], [2.384298, 0.695556, 1.627882], [4.856704, 6.619567, 2.950367], [3.620711, 2.520805, 2.732275], [2.386251, 0.856972, 4.113794], [4.857701, 4.368625, 3.86845], [-1.307221, 8.303129, 13.210129], [3.633531, 4.779273, 13.293184], [2.395987, 2.949952, 12.064503], [2.396911, 6.498415, 12.054003], [3.63003, 4.775444, 10.830948], [3.630383, 8.288173, 10.879035], [4.863917, 6.615387, 9.615849], [3.63049, 2.550564, 9.904503], [3.627104, 8.441039, 8.445111], [2.393677, 4.376215, 8.733765], [3.627211, 2.70343, 7.470579], [3.627564, 6.216159, 7.518666], [4.860683, 4.493188, 6.295611], [4.861607, 8.041651, 6.285111], [3.624063, 6.21233, 5.05643], [3.622415, 2.688474, 5.139485], [4.871092, 6.622977, 14.481164], [-0.071057, 10.134631, 14.23582], [-1.305517, 8.470798, 15.61734], [4.872089, 4.372035, 15.399248], [-0.069105, 10.296046, 16.721732], [-1.30514, 6.199172, 16.549107], [4.873923, 4.54036, 17.865821], [4.874163, 8.03134, 17.679883], [-0.087769, 2.960263, 0.669732], [-0.087529, 6.451243, 0.483794], [6.091534, 4.792431, 1.800508], [4.855498, 0.695556, 1.627882], [-0.085696, 6.619567, 2.950367], [6.091911, 2.520805, 2.732275], [4.857451, 0.856972, 4.113794], [-0.084699, 4.368625, 3.86845], [1.163979, 8.303129, 13.210129], [6.104731, 4.779273, 13.293184], [4.867187, 2.949952, 12.064503], [4.868111, 6.498415, 12.054003], [6.10123, 4.775444, 10.830948], [-1.312017, 8.288173, 10.879035], [-0.078483, 6.615387, 9.615849], [6.10169, 2.550564, 9.904503], [-1.315296, 8.441039, 8.445111], [4.864877, 4.376215, 8.733765], [6.098411, 2.70343, 7.470579], [6.098764, 6.216159, 7.518666], [-0.081717, 4.493188, 6.295611], [-0.080793, 8.041651, 6.285111], [6.095263, 6.21233, 5.05643], [6.093615, 2.688474, 5.139485]]}, "relaxed_by_dft_angstrom": {"symbols": ["Co", "Co", "Co", "Co", "Co", "Co", "Co", "Co", "Co", "Co", "Co", "Co", "Co", "Co", "Co", "Co", "Co", "Co", "Co", "Co", "Co", "Co", "Co", "Co", "Co", "Co", "Co", "Co", "Co", "Co", "Co", "Co", "Co", "Co", "Co", "Co", "Co", "Co", "Co", "Co", "Co", "Co", "Co", "Co", "Co", "Co", "Co", "Co", "Co", "Co", "Co", "Co", "Co", "Co", "Co", "Co", "Co", "Co", "Co", "Co", "Co", "Co", "Co", "Co", "Co", "Co", "Co", "Co", "Co", "Co", "Co", "Co", "Co", "Co", "Co", "Co", "Co", "Co", "Co", "Co", "Co", "Co", "Co", "Co", "Co", "Co", "Co", "Co", "Co", "Co", "Co", "Co", "Co", "Co", "Co", "Co"], "cell": [[7.4136, 0.0, 0.0], [-1.2356, 7.573413, 0.0], [-1.215007, 3.408036, 18.323157]], "positions": [[-0.06932, 6.64885, 14.47396], [2.400984, 10.188951, 14.239893], [1.166637, 8.493924, 15.610114], [-0.069882, 4.396785, 15.414468], [2.402877, 10.306472, 16.720107], [1.166482, 6.215333, 16.553379], [-0.067511, 4.54457, 17.866509], [-0.068581, 8.035026, 17.674411], [2.383775, 2.956576, 0.675203], [2.382705, 6.447033, 0.483105], [1.148712, 4.776269, 1.796236], [-0.087683, 0.68513, 1.629508], [2.385076, 6.594818, 2.935146], [1.148557, 2.497679, 2.739501], [-0.08579, 0.802652, 4.109722], [2.384514, 4.342753, 3.875654], [3.637808, 8.35349, 13.205769], [1.164238, 4.825351, 13.292336], [-0.073833, 2.960245, 12.063854], [-0.073758, 6.544958, 12.053278], [1.159217, 4.806254, 10.841246], [1.15712, 8.32475, 10.874947], [2.392562, 6.612077, 9.636264], [1.158405, 2.586865, 9.895426], [1.156789, 8.404738, 8.454189], [-0.077368, 4.379525, 8.713351], [1.158074, 2.666853, 7.474667], [1.155977, 6.185349, 7.508368], [2.388952, 4.446644, 6.296336], [2.389027, 8.031358, 6.285761], [1.150956, 6.166251, 5.057279], [1.148586, 2.638112, 5.143846], [2.40188, 6.64885, 14.47396], [4.872184, 10.188951, 14.239893], [3.637837, 8.493924, 15.610114], [2.401318, 4.396785, 15.414468], [4.874077, 10.306472, 16.720107], [3.637682, 6.215333, 16.553379], [2.403689, 4.54457, 17.866509], [2.402619, 8.035026, 17.674411], [4.854975, 2.956576, 0.675203], [4.853905, 6.447033, 0.483105], [3.619912, 4.776269, 1.796236], [2.383517, 0.68513, 1.629508], [4.856276, 6.594818, 2.935146], [3.619757, 2.497679, 2.739501], [2.38541, 0.802652, 4.109722], [4.855714, 4.342753, 3.875654], [-1.304592, 8.35349, 13.205769], [3.635438, 4.825351, 13.292336], [2.397367, 2.960245, 12.063854], [2.397442, 6.544958, 12.053278], [3.630417, 4.806254, 10.841246], [3.62832, 8.32475, 10.874947], [4.863762, 6.612077, 9.636264], [3.629605, 2.586865, 9.895426], [3.627989, 8.404738, 8.454189], [2.393832, 4.379525, 8.713351], [3.629274, 2.666853, 7.474667], [3.627177, 6.185349, 7.508368], [4.860152, 4.446644, 6.296336], [4.860227, 8.031358, 6.285761], [3.622156, 6.166251, 5.057279], [3.619786, 2.638112, 5.143846], [4.87308, 6.64885, 14.47396], [-0.070216, 10.188951, 14.239893], [-1.304563, 8.493924, 15.610114], [4.872518, 4.396785, 15.414468], [-0.068323, 10.306472, 16.720107], [-1.304718, 6.215333, 16.553379], [4.874889, 4.54457, 17.866509], [4.873819, 8.035026, 17.674411], [-0.087425, 2.956576, 0.675203], [-0.088495, 6.447033, 0.483105], [6.091112, 4.776269, 1.796236], [4.854717, 0.68513, 1.629508], [-0.086124, 6.594818, 2.935146], [6.090957, 2.497679, 2.739501], [4.85661, 0.802652, 4.109722], [-0.086686, 4.342753, 3.875654], [1.166608, 8.35349, 13.205769], [6.106638, 4.825351, 13.292336], [4.868567, 2.960245, 12.063854], [4.868642, 6.544958, 12.053278], [6.101617, 4.806254, 10.841246], [-1.31408, 8.32475, 10.874947], [-0.078638, 6.612077, 9.636264], [6.100805, 2.586865, 9.895426], [-1.314411, 8.404738, 8.454189], [4.865032, 4.379525, 8.713351], [6.100474, 2.666853, 7.474667], [6.098377, 6.185349, 7.508368], [-0.082248, 4.446644, 6.296336], [-0.082173, 8.031358, 6.285761], [6.093356, 6.166251, 5.057279], [6.090986, 2.638112, 5.143846]]}}, {"cell": "(10-13) twin boundary with one V", "site": "in place of one Co, 0.0 Å from site 4, with like sites only 2.47 Å apart, 12 neighbours at 2.50–2.58 Å and the next at 3.45, -1.7 µB", "energy_from_the_grain_eV": -0.135, "dft_version": "0.2.0", "k_mesh": [5, 4, 2], "energy_eV": -490409.7202680361, "stress_GPa": [[0.7237, -0.0377, 0.0222], [-0.0377, -0.5051, 0.6393], [0.0222, 0.6393, -1.8184]], "total_site_moment_bohr_magnetons": 177.94, "start_made_by": "relaxation in the learned potential PET-OMat", "start_angstrom": {"symbols": ["Co", "Co", "Co", "Co", "Co", "Co", "Co", "Co", "Co", "Co", "Co", "Co", "Co", "Co", "Co", "Co", "Co", "Co", "Co", "Co", "Co", "Co", "Co", "Co", "Co", "Co", "Co", "Co", "Co", "V", "Co", "Co", "Co", "Co", "Co", "Co", "Co", "Co", "Co", "Co", "Co", "Co", "Co", "Co", "Co", "Co", "Co", "Co", "Co", "Co", "Co", "Co", "Co", "Co", "Co", "Co", "Co", "Co", "Co", "Co", "Co", "Co", "Co", "Co", "Co", "Co", "Co", "Co", "Co", "Co", "Co", "Co", "Co", "Co", "Co", "Co", "Co", "Co", "Co", "Co", "Co", "Co", "Co", "Co", "Co", "Co", "Co", "Co", "Co", "Co", "Co", "Co", "Co", "Co", "Co", "Co"], "cell": [[7.4136, 0.0, 0.0], [-1.2356, 7.573413, 0.0], [-1.215007, 3.408036, 18.323157]], "positions": [[-0.06508, 6.653517, 14.479511], [2.404562, 10.192884, 14.245947], [1.169099, 8.498526, 15.616211], [-0.066966, 4.40089, 15.419709], [2.404676, 10.310899, 16.725189], [1.169504, 6.220024, 16.557575], [-0.065892, 4.549186, 17.869793], [-0.066413, 8.039273, 17.678528], [2.38454, 2.961667, 0.678985], [2.383769, 6.450814, 0.489258], [1.147734, 4.782187, 1.800005], [-0.085911, 0.689594, 1.632925], [2.385277, 6.601752, 2.950118], [1.146824, 2.504626, 2.741967], [-0.085621, 0.800566, 4.115414], [2.377474, 4.34972, 3.87402], [3.643979, 8.35738, 13.213708], [1.166846, 4.829579, 13.29855], [-0.072184, 2.964896, 12.070017], [-0.072574, 6.548757, 12.060117], [1.159469, 4.811765, 10.847503], [1.153906, 8.328511, 10.887266], [2.391753, 6.619994, 9.632207], [1.156072, 2.592275, 9.902494], [1.148874, 8.414094, 8.478218], [-0.07633, 4.376279, 8.714297], [1.169408, 2.658053, 7.474429], [1.148619, 6.180294, 7.521009], [2.387276, 4.464318, 6.30124], [2.388571, 8.080401, 6.291012], [1.143625, 6.160119, 5.054233], [1.155604, 2.627706, 5.15416], [2.406209, 6.653139, 14.478819], [4.875493, 10.19309, 14.244933], [3.640057, 8.498337, 15.616053], [2.404146, 4.401052, 15.419107], [4.876018, 10.310848, 16.724094], [3.640987, 6.219638, 16.55791], [2.405393, 4.549569, 17.868998], [2.404674, 8.039241, 17.678998], [4.855947, 2.962211, 0.678903], [4.85552, 6.45092, 0.486275], [3.619383, 4.78135, 1.80019], [2.384918, 0.688449, 1.628139], [4.857121, 6.599667, 2.935206], [3.620561, 2.497112, 2.744257], [2.376461, 0.81134, 4.0945], [4.860607, 4.350195, 3.87449], [-1.298438, 8.357673, 13.211025], [3.637946, 4.829296, 13.298201], [2.398352, 2.965312, 12.069532], [2.398821, 6.547311, 12.057064], [3.630841, 4.810632, 10.846969], [3.622762, 8.328677, 10.888515], [4.863378, 6.617634, 9.645618], [3.629026, 2.585666, 9.896486], [3.636544, 8.414727, 8.478111], [2.388701, 4.386665, 8.724749], [3.630463, 2.705336, 7.494362], [3.632416, 6.180503, 7.521553], [4.862489, 4.446004, 6.300815], [4.874715, 8.015996, 6.290657], [3.627303, 6.160975, 5.053995], [3.615711, 2.677605, 5.131303], [4.877502, 6.653683, 14.479731], [-0.066537, 10.193141, 14.24536], [-1.302007, 8.498753, 15.614836], [4.8753, 4.40119, 15.419068], [-0.066013, 10.310698, 16.725274], [-1.301417, 6.219975, 16.557283], [4.877484, 4.549025, 17.869672], [4.876042, 8.039144, 17.677734], [-0.086278, 2.96125, 0.678148], [-0.087841, 6.45135, 0.486201], [6.092209, 4.779671, 1.798839], [4.854667, 0.688769, 1.62674], [-0.087147, 6.595773, 2.937171], [6.093822, 2.501964, 2.740882], [4.863973, 0.811473, 4.09433], [-0.087836, 4.339463, 3.88475], [1.173358, 8.35721, 13.213784], [6.109391, 4.829442, 13.29907], [4.869977, 2.965544, 12.069688], [4.870419, 6.547744, 12.059985], [6.103465, 4.809867, 10.848278], [-1.316606, 8.329251, 10.881325], [-0.080285, 6.612717, 9.644124], [6.101848, 2.589786, 9.904434], [-1.312691, 8.402328, 8.457538], [4.872176, 4.387337, 8.72424], [6.094294, 2.656442, 7.476503], [6.09885, 6.182729, 7.515675], [-0.084222, 4.443132, 6.300751], [-0.0978, 8.016457, 6.290219], [6.093554, 6.163654, 5.059786], [6.078076, 2.625298, 5.153423]]}, "relaxed_by_dft_angstrom": {"symbols": ["Co", "Co", "Co", "Co", "Co", "Co", "Co", "Co", "Co", "Co", "Co", "Co", "Co", "Co", "Co", "Co", "Co", "Co", "Co", "Co", "Co", "Co", "Co", "Co", "Co", "Co", "Co", "Co", "Co", "V", "Co", "Co", "Co", "Co", "Co", "Co", "Co", "Co", "Co", "Co", "Co", "Co", "Co", "Co", "Co", "Co", "Co", "Co", "Co", "Co", "Co", "Co", "Co", "Co", "Co", "Co", "Co", "Co", "Co", "Co", "Co", "Co", "Co", "Co", "Co", "Co", "Co", "Co", "Co", "Co", "Co", "Co", "Co", "Co", "Co", "Co", "Co", "Co", "Co", "Co", "Co", "Co", "Co", "Co", "Co", "Co", "Co", "Co", "Co", "Co", "Co", "Co", "Co", "Co", "Co", "Co"], "cell": [[7.4136, 0.0, 0.0], [-1.2356, 7.573413, 0.0], [-1.215007, 3.408036, 18.323157]], "positions": [[-0.06541, 6.646722, 14.480875], [2.404545, 10.187981, 14.247271], [1.168762, 8.494166, 15.616556], [-0.067172, 4.397017, 15.422465], [2.404774, 10.308917, 16.723812], [1.168554, 6.217137, 16.559629], [-0.066182, 4.548142, 17.866944], [-0.067007, 8.037679, 17.678989], [2.384306, 2.960652, 0.677814], [2.383945, 6.449262, 0.489049], [1.148296, 4.783983, 1.793162], [-0.085858, 0.69023, 1.635111], [2.386608, 6.609754, 2.940935], [1.146735, 2.508461, 2.740382], [-0.08526, 0.806919, 4.114867], [2.376091, 4.36037, 3.870092], [3.643436, 8.347878, 13.222144], [1.167406, 4.820132, 13.295547], [-0.072, 2.954159, 12.07232], [-0.073483, 6.542603, 12.062967], [1.159167, 4.803519, 10.854348], [1.151255, 8.324162, 10.890865], [2.393086, 6.621242, 9.637532], [1.153746, 2.590918, 9.904445], [1.147096, 8.423227, 8.489119], [-0.079151, 4.373849, 8.717654], [1.172339, 2.668391, 7.478635], [1.141647, 6.189405, 7.519492], [2.38349, 4.480673, 6.300948], [2.389236, 8.066581, 6.28602], [1.13666, 6.170142, 5.055133], [1.160716, 2.639146, 5.149657], [2.405387, 6.644868, 14.480515], [4.876317, 10.187118, 14.246783], [3.639495, 8.49337, 15.616835], [2.403473, 4.396614, 15.422538], [4.876176, 10.309069, 16.719872], [3.640032, 6.216396, 16.559887], [2.405212, 4.54967, 17.864712], [2.404164, 8.037742, 17.678914], [4.856075, 2.961773, 0.67665], [4.856226, 6.449855, 0.486253], [3.61974, 4.784393, 1.796551], [2.384051, 0.688801, 1.624813], [4.856423, 6.601793, 2.929366], [3.620461, 2.499947, 2.744087], [2.373202, 0.821432, 4.083929], [4.865449, 4.352324, 3.868578], [-1.29768, 8.348907, 13.213855], [3.638458, 4.820129, 13.296329], [2.399573, 2.956071, 12.070194], [2.399, 6.540712, 12.060087], [3.630107, 4.803886, 10.852641], [3.622696, 8.326738, 10.893192], [4.861511, 6.613891, 9.648229], [3.626734, 2.584361, 9.897067], [3.639557, 8.424786, 8.488667], [2.386251, 4.393687, 8.727304], [3.628208, 2.726563, 7.501171], [3.638998, 6.186846, 7.521497], [4.86732, 4.458508, 6.299906], [4.888087, 8.015664, 6.290879], [3.633866, 6.166823, 5.054261], [3.614237, 2.706347, 5.121446], [4.877358, 6.645505, 14.480395], [-0.06723, 10.187503, 14.24719], [-1.302375, 8.49372, 15.613595], [4.874599, 4.39679, 15.423485], [-0.066253, 10.308746, 16.722279], [-1.301925, 6.21766, 16.557987], [4.877459, 4.547742, 17.867743], [4.876469, 8.036667, 17.677909], [-0.086232, 2.959113, 0.675434], [-0.088706, 6.452294, 0.484209], [6.093349, 4.780731, 1.793264], [4.854995, 0.69066, 1.623741], [-0.086245, 6.59478, 2.932978], [6.094799, 2.503972, 2.739469], [4.867451, 0.821645, 4.085367], [-0.089005, 4.340063, 3.87998], [1.174522, 8.34854, 13.220234], [6.109989, 4.819295, 13.297619], [4.869686, 2.957888, 12.071457], [4.870258, 6.541383, 12.062746], [6.102518, 4.801259, 10.854493], [-1.317397, 8.321344, 10.877886], [-0.079117, 6.606464, 9.644601], [6.101361, 2.587349, 9.906569], [-1.312111, 8.406284, 8.457048], [4.874348, 4.38634, 8.727995], [6.094688, 2.665634, 7.480831], [6.100484, 6.187976, 7.515716], [-0.083315, 4.445475, 6.298575], [-0.111223, 8.019627, 6.290214], [6.09474, 6.170692, 5.058326], [6.077624, 2.63533, 5.149167]]}}, {"cell": "(10-13) twin boundary with one V", "site": "in place of one Co, 0.0 Å from site 7, with like sites only 2.45 Å apart, 12 neighbours at 2.42–2.58 Å and the next at 3.41, -1.6 µB", "energy_from_the_grain_eV": -0.035, "dft_version": "0.2.0", "k_mesh": [5, 4, 2], "energy_eV": -490409.6199966784, "stress_GPa": [[0.7401, -0.0364, 0.0158], [-0.0364, -0.6553, 0.5902], [0.0158, 0.5902, -1.8516]], "total_site_moment_bohr_magnetons": 178.06, "start_made_by": "relaxation in the learned potential PET-OMat", "start_angstrom": {"symbols": ["Co", "Co", "Co", "Co", "Co", "Co", "Co", "Co", "Co", "Co", "Co", "Co", "Co", "Co", "Co", "Co", "Co", "V", "Co", "Co", "Co", "Co", "Co", "Co", "Co", "Co", "Co", "Co", "Co", "Co", "Co", "Co", "Co", "Co", "Co", "Co", "Co", "Co", "Co", "Co", "Co", "Co", "Co", "Co", "Co", "Co", "Co", "Co", "Co", "Co", "Co", "Co", "Co", "Co", "Co", "Co", "Co", "Co", "Co", "Co", "Co", "Co", "Co", "Co", "Co", "Co", "Co", "Co", "Co", "Co", "Co", "Co", "Co", "Co", "Co", "Co", "Co", "Co", "Co", "Co", "Co", "Co", "Co", "Co", "Co", "Co", "Co", "Co", "Co", "Co", "Co", "Co", "Co", "Co", "Co", "Co"], "cell": [[7.4136, 0.0, 0.0], [-1.2356, 7.573413, 0.0], [-1.215007, 3.408036, 18.323157]], "positions": [[-0.0728, 6.665823, 14.487903], [2.394775, 10.203987, 14.23887], [1.172395, 8.497425, 15.622173], [-0.077546, 4.399054, 15.437258], [2.406208, 10.307098, 16.728366], [1.169337, 6.214923, 16.547581], [-0.064731, 4.549037, 17.878726], [-0.066423, 8.038121, 17.679665], [2.384381, 2.961012, 0.678149], [2.383082, 6.449915, 0.488519], [1.148399, 4.779861, 1.801566], [-0.087343, 0.68831, 1.635816], [2.38521, 6.597746, 2.940141], [1.149358, 2.501232, 2.743525], [-0.086752, 0.805536, 4.11456], [2.38307, 4.346156, 3.880129], [3.645875, 8.367645, 13.209956], [1.167622, 4.810032, 13.295762], [-0.082102, 2.944862, 12.058788], [-0.080914, 6.56682, 12.047733], [1.161109, 4.816431, 10.82316], [1.152812, 8.324216, 10.872281], [2.393413, 6.614802, 9.635892], [1.158853, 2.594476, 9.901815], [1.158238, 8.407876, 8.456091], [-0.078785, 4.380977, 8.71299], [1.160926, 2.669943, 7.477396], [1.156452, 6.18771, 7.510392], [2.388368, 4.449672, 6.299125], [2.388818, 8.034167, 6.289382], [1.150506, 6.169263, 5.061068], [1.144527, 2.640672, 5.147509], [2.413704, 6.667407, 14.486027], [4.88345, 10.208188, 14.239666], [3.640783, 8.505674, 15.612088], [2.413902, 4.400112, 15.436805], [4.874217, 10.309249, 16.72999], [3.641955, 6.221505, 16.561374], [2.404874, 4.548905, 17.877861], [2.405058, 8.036879, 17.679944], [4.856027, 2.960312, 0.681808], [4.854376, 6.450436, 0.489841], [3.619617, 4.779565, 1.80179], [2.38451, 0.687893, 1.636432], [4.856068, 6.597568, 2.940867], [3.619869, 2.501191, 2.743718], [2.384424, 0.805691, 4.114256], [4.854287, 4.3459, 3.88158], [-1.302683, 8.357493, 13.211355], [3.65303, 4.83788, 13.300339], [2.408665, 2.939437, 12.058629], [2.409616, 6.566651, 12.04738], [3.622939, 4.806918, 10.859395], [3.624283, 8.335126, 10.876631], [4.86246, 6.613688, 9.643029], [3.631244, 2.592039, 9.892672], [3.630231, 8.406671, 8.456829], [2.399098, 4.380658, 8.713169], [3.634073, 2.670468, 7.477023], [3.628134, 6.188328, 7.512249], [4.859903, 4.4498, 6.302659], [4.859894, 8.034347, 6.289436], [3.621805, 6.169092, 5.061903], [3.615381, 2.640928, 5.147198], [4.875912, 6.654346, 14.48066], [-0.066549, 10.165346, 14.26032], [-1.307683, 8.497332, 15.621071], [4.874471, 4.401102, 15.423777], [-0.066925, 10.316434, 16.719864], [-1.303543, 6.218885, 16.562174], [4.875853, 4.548214, 17.873785], [4.874427, 8.039379, 17.681796], [-0.087068, 2.961172, 0.681268], [-0.086905, 6.449553, 0.488895], [6.090641, 4.779778, 1.802705], [4.855796, 0.688025, 1.636269], [-0.08648, 6.597912, 2.940146], [6.091509, 2.500941, 2.745159], [4.855524, 0.805565, 4.114585], [-0.087943, 4.346058, 3.880218], [1.173461, 8.341757, 13.214913], [6.094198, 4.840175, 13.300711], [4.870444, 2.969215, 12.06835], [4.869264, 6.557867, 12.057698], [6.111569, 4.808987, 10.858701], [-1.314876, 8.327428, 10.872858], [-0.078813, 6.6141, 9.634696], [6.099518, 2.593852, 9.893814], [-1.313355, 8.408168, 8.456635], [4.866482, 4.385636, 8.723784], [6.10199, 2.670543, 7.478361], [6.098024, 6.188935, 7.512101], [-0.082743, 4.449507, 6.299115], [-0.082579, 8.034289, 6.289459], [6.092764, 6.168948, 5.06181], [6.08683, 2.640725, 5.14835]]}, "relaxed_by_dft_angstrom": {"symbols": ["Co", "Co", "Co", "Co", "Co", "Co", "Co", "Co", "Co", "Co", "Co", "Co", "Co", "Co", "Co", "Co", "Co", "V", "Co", "Co", "Co", "Co", "Co", "Co", "Co", "Co", "Co", "Co", "Co", "Co", "Co", "Co", "Co", "Co", "Co", "Co", "Co", "Co", "Co", "Co", "Co", "Co", "Co", "Co", "Co", "Co", "Co", "Co", "Co", "Co", "Co", "Co", "Co", "Co", "Co", "Co", "Co", "Co", "Co", "Co", "Co", "Co", "Co", "Co", "Co", "Co", "Co", "Co", "Co", "Co", "Co", "Co", "Co", "Co", "Co", "Co", "Co", "Co", "Co", "Co", "Co", "Co", "Co", "Co", "Co", "Co", "Co", "Co", "Co", "Co", "Co", "Co", "Co", "Co", "Co", "Co"], "cell": [[7.4136, 0.0, 0.0], [-1.2356, 7.573413, 0.0], [-1.215007, 3.408036, 18.323157]], "positions": [[-0.083077, 6.672743, 14.494284], [2.392636, 10.198893, 14.241398], [1.173971, 8.494353, 15.627478], [-0.081112, 4.394911, 15.448863], [2.406893, 10.307602, 16.730849], [1.168104, 6.214421, 16.550816], [-0.065484, 4.550287, 17.883376], [-0.066934, 8.038921, 17.681509], [2.383797, 2.965711, 0.677844], [2.382719, 6.452908, 0.490969], [1.149228, 4.781587, 1.802964], [-0.087757, 0.690925, 1.639493], [2.385478, 6.602422, 2.936595], [1.149433, 2.505667, 2.744566], [-0.086449, 0.810587, 4.113041], [2.382916, 4.352611, 3.879166], [3.644489, 8.360746, 13.213094], [1.167469, 4.798696, 13.302421], [-0.084804, 2.924734, 12.044942], [-0.084949, 6.560387, 12.046976], [1.16026, 4.811689, 10.811012], [1.154094, 8.309925, 10.868155], [2.395208, 6.611301, 9.633925], [1.158579, 2.589782, 9.900382], [1.159709, 8.408978, 8.454453], [-0.080652, 4.381956, 8.709214], [1.163041, 2.674592, 7.479378], [1.156775, 6.194333, 7.506286], [2.388701, 4.455073, 6.296799], [2.388705, 8.04076, 6.28926], [1.150262, 6.178137, 5.062411], [1.144541, 2.648834, 5.144823], [2.421949, 6.669376, 14.493532], [4.884808, 10.203214, 14.243329], [3.642631, 8.508626, 15.6137], [2.417523, 4.394934, 15.449601], [4.873303, 10.312244, 16.732764], [3.641408, 6.225455, 16.56695], [2.405084, 4.551698, 17.882601], [2.405146, 8.037306, 17.686414], [4.856917, 2.961628, 0.686072], [4.854201, 6.454575, 0.493222], [3.619869, 4.78317, 1.801016], [2.384265, 0.690021, 1.641845], [4.855993, 6.601618, 2.9388], [3.619487, 2.506203, 2.744777], [2.384429, 0.810194, 4.114936], [4.854364, 4.352264, 3.880374], [-1.304661, 8.347851, 13.209523], [3.661142, 4.830364, 13.300175], [2.411441, 2.915437, 12.047956], [2.414908, 6.562128, 12.046925], [3.621565, 4.79185, 10.861084], [3.628398, 8.330823, 10.870668], [4.862681, 6.604872, 9.639772], [3.63109, 2.584342, 9.886374], [3.632326, 8.406747, 8.455219], [2.400248, 4.38387, 8.709588], [3.635758, 2.673436, 7.475722], [3.628282, 6.195386, 7.50474], [4.860059, 4.455272, 6.299686], [4.859795, 8.042582, 6.285818], [3.621078, 6.177331, 5.062562], [3.615991, 2.649579, 5.142773], [4.874698, 6.655282, 14.487103], [-0.065286, 10.148472, 14.26304], [-1.311987, 8.49912, 15.625343], [4.873362, 4.401555, 15.427993], [-0.0666, 10.316528, 16.721449], [-1.304212, 6.220488, 16.568857], [4.875763, 4.550617, 17.874235], [4.874156, 8.04121, 17.686769], [-0.087659, 2.964144, 0.683691], [-0.086752, 6.452688, 0.492405], [6.090917, 4.784366, 1.802301], [4.855175, 0.690492, 1.640077], [-0.086039, 6.602768, 2.936756], [6.091602, 2.505355, 2.748055], [4.855149, 0.811374, 4.112896], [-0.087349, 4.353271, 3.879127], [1.174072, 8.328215, 13.219354], [6.086542, 4.834466, 13.299899], [4.871124, 2.960012, 12.066184], [4.867184, 6.550759, 12.055668], [6.110968, 4.797018, 10.859824], [-1.31817, 8.316218, 10.862028], [-0.078673, 6.609173, 9.630984], [6.096975, 2.588681, 9.886699], [-1.312831, 8.40856, 8.453662], [4.86688, 4.388302, 8.7195], [6.103978, 2.673217, 7.475495], [6.099088, 6.196152, 7.504882], [-0.081618, 4.455318, 6.296205], [-0.082091, 8.041012, 6.287188], [6.092075, 6.177519, 5.06308], [6.087037, 2.64976, 5.144272]]}}, {"cell": "(10-13) twin boundary with one V", "site": "in place of one Co, 0.0 Å from site 1, with like sites only 2.33 Å apart, 11 neighbours at 2.37–2.51 Å and the next at 3.35, -1.4 µB", "energy_from_the_grain_eV": 0.076, "dft_version": "0.2.0", "k_mesh": [5, 4, 2], "energy_eV": -490409.51030753436, "stress_GPa": [[0.8842, -0.0306, 0.0191], [-0.0306, -0.6674, 0.4896], [0.0191, 0.4896, -1.7249]], "total_site_moment_bohr_magnetons": 178.06, "start_made_by": "relaxation in the learned potential PET-OMat", "start_angstrom": {"symbols": ["Co", "Co", "Co", "Co", "Co", "Co", "Co", "Co", "Co", "Co", "Co", "Co", "Co", "Co", "Co", "Co", "Co", "Co", "Co", "Co", "Co", "Co", "Co", "Co", "Co", "Co", "Co", "Co", "Co", "Co", "Co", "Co", "Co", "Co", "Co", "Co", "Co", "Co", "Co", "Co", "Co", "Co", "Co", "Co", "Co", "Co", "Co", "Co", "Co", "Co", "Co", "Co", "Co", "Co", "Co", "Co", "Co", "Co", "Co", "Co", "Co", "Co", "Co", "V", "Co", "Co", "Co", "Co", "Co", "Co", "Co", "Co", "Co", "Co", "Co", "Co", "Co", "Co", "Co", "Co", "Co", "Co", "Co", "Co", "Co", "Co", "Co", "Co", "Co", "Co", "Co", "Co", "Co", "Co", "Co", "Co"], "cell": [[7.4136, 0.0, 0.0], [-1.2356, 7.573413, 0.0], [-1.215007, 3.408036, 18.323157]], "positions": [[-0.065758, 6.65407, 14.478917], [2.404019, 10.193326, 14.245509], [1.169085, 8.4982, 15.615099], [-0.067466, 4.400908, 15.418926], [2.404615, 10.31029, 16.724539], [1.16926, 6.218884, 16.557349], [-0.065828, 4.548123, 17.869856], [-0.067113, 8.037451, 17.677271], [2.383849, 2.960535, 0.676903], [2.385258, 6.448409, 0.487429], [1.149231, 4.77801, 1.795104], [-0.086887, 0.690601, 1.633145], [2.385635, 6.599655, 2.937792], [1.157952, 2.500688, 2.748556], [-0.086182, 0.805017, 4.107919], [2.376937, 4.352372, 3.879622], [3.643235, 8.357946, 13.212251], [1.166097, 4.830453, 13.297688], [-0.07275, 2.964742, 12.066351], [-0.072795, 6.549931, 12.058371], [1.158294, 4.81122, 10.845276], [1.152151, 8.329109, 10.880715], [2.392375, 6.619171, 9.645257], [1.158045, 2.591803, 9.894228], [1.15988, 8.408884, 8.457614], [-0.078192, 4.376764, 8.710453], [1.172765, 2.66978, 7.462622], [1.148831, 6.188975, 7.521852], [2.376817, 4.46857, 6.31912], [2.390346, 7.992652, 6.304646], [1.149281, 6.16553, 5.060671], [1.122853, 2.652425, 5.135634], [2.4055, 6.653793, 14.479537], [4.875662, 10.193241, 14.244833], [3.639644, 8.498042, 15.61552], [2.403472, 4.400903, 15.418931], [4.87565, 10.30988, 16.724101], [3.640479, 6.218625, 16.557583], [2.405485, 4.547321, 17.869544], [2.404498, 8.038517, 17.679812], [4.856337, 2.960032, 0.676721], [4.854427, 6.448981, 0.486605], [3.62005, 4.770564, 1.810935], [2.384966, 0.687044, 1.629942], [4.856809, 6.595146, 2.934737], [3.620906, 2.493387, 2.739462], [2.375311, 0.790361, 4.105215], [4.863532, 4.351677, 3.880112], [-1.299141, 8.358678, 13.209252], [3.637977, 4.83041, 13.299155], [2.396453, 2.966913, 12.071173], [2.397852, 6.549974, 12.060243], [3.631746, 4.815864, 10.851013], [3.627157, 8.329995, 10.883012], [4.864463, 6.620928, 9.643461], [3.629606, 2.594218, 9.921292], [3.62581, 8.408025, 8.45777], [2.393692, 4.38778, 8.726208], [3.631296, 2.679568, 7.516792], [3.631762, 6.186978, 7.521259], [4.873635, 4.468281, 6.316934], [4.847479, 8.045528, 6.279162], [3.622761, 6.146897, 5.059086], [3.617386, 2.616243, 5.183614], [4.877193, 6.654051, 14.479575], [-0.067611, 10.193323, 14.244858], [-1.302343, 8.498398, 15.613677], [4.875281, 4.401058, 15.419072], [-0.066323, 10.309961, 16.724659], [-1.301907, 6.218762, 16.558547], [4.876825, 4.547206, 17.870247], [4.876276, 8.037246, 17.677353], [-0.08624, 2.958279, 0.68293], [-0.087938, 6.450413, 0.48528], [6.090844, 4.776786, 1.794218], [4.856115, 0.686483, 1.631151], [-0.086805, 6.596378, 2.933278], [6.08244, 2.500134, 2.749613], [4.866482, 0.784977, 4.108642], [-0.088556, 4.357079, 3.870754], [1.172023, 8.358327, 13.211058], [6.109531, 4.830301, 13.297695], [4.871429, 2.966758, 12.071489], [4.871365, 6.55027, 12.059652], [6.103515, 4.810717, 10.845458], [-1.315678, 8.331004, 10.877351], [-0.080863, 6.615287, 9.641336], [6.100311, 2.590429, 9.894623], [-1.313356, 8.416935, 8.454206], [4.868315, 4.388171, 8.725016], [6.088673, 2.667464, 7.462446], [6.100039, 6.202572, 7.512746], [-0.084201, 4.455507, 6.296123], [-0.071829, 8.050936, 6.279172], [6.094117, 6.177437, 5.062048], [6.111118, 2.650039, 5.136301]]}, "relaxed_by_dft_angstrom": {"symbols": ["Co", "Co", "Co", "Co", "Co", "Co", "Co", "Co", "Co", "Co", "Co", "Co", "Co", "Co", "Co", "Co", "Co", "Co", "Co", "Co", "Co", "Co", "Co", "Co", "Co", "Co", "Co", "Co", "Co", "Co", "Co", "Co", "Co", "Co", "Co", "Co", "Co", "Co", "Co", "Co", "Co", "Co", "Co", "Co", "Co", "Co", "Co", "Co", "Co", "Co", "Co", "Co", "Co", "Co", "Co", "Co", "Co", "Co", "Co", "Co", "Co", "Co", "Co", "V", "Co", "Co", "Co", "Co", "Co", "Co", "Co", "Co", "Co", "Co", "Co", "Co", "Co", "Co", "Co", "Co", "Co", "Co", "Co", "Co", "Co", "Co", "Co", "Co", "Co", "Co", "Co", "Co", "Co", "Co", "Co", "Co"], "cell": [[7.4136, 0.0, 0.0], [-1.2356, 7.573413, 0.0], [-1.215007, 3.408036, 18.323157]], "positions": [[-0.065751, 6.647158, 14.480256], [2.40412, 10.188612, 14.246096], [1.1691, 8.492156, 15.615341], [-0.067996, 4.396461, 15.421658], [2.404857, 10.307528, 16.718579], [1.169661, 6.214388, 16.558539], [-0.066495, 4.546346, 17.865803], [-0.067845, 8.034286, 17.675556], [2.382148, 2.957135, 0.671665], [2.384951, 6.44601, 0.484298], [1.148683, 4.78054, 1.787719], [-0.087846, 0.690714, 1.630865], [2.385377, 6.599019, 2.929685], [1.15791, 2.505397, 2.743644], [-0.085858, 0.806496, 4.104258], [2.372028, 4.356956, 3.874214], [3.643627, 8.349795, 13.216442], [1.166605, 4.822096, 13.29566], [-0.07253, 2.958508, 12.068625], [-0.073441, 6.545147, 12.061939], [1.158884, 4.8032, 10.852193], [1.148261, 8.322992, 10.880645], [2.393491, 6.618095, 9.646158], [1.157185, 2.59093, 9.897382], [1.162106, 8.413844, 8.46084], [-0.07898, 4.380205, 8.715743], [1.171973, 2.675462, 7.466429], [1.145691, 6.200783, 7.523604], [2.371732, 4.481433, 6.322495], [2.390536, 7.985797, 6.310779], [1.15041, 6.178462, 5.061577], [1.108104, 2.666405, 5.131241], [2.405298, 6.646939, 14.479006], [4.874983, 10.18792, 14.24592], [3.638867, 8.491743, 15.615268], [2.402672, 4.395352, 15.421497], [4.876227, 10.305771, 16.720535], [3.638969, 6.214543, 16.557794], [2.405866, 4.544191, 17.868636], [2.404411, 8.034734, 17.680807], [4.858741, 2.957002, 0.670616], [4.854739, 6.44639, 0.485704], [3.62001, 4.768232, 1.808666], [2.384182, 0.683994, 1.632166], [4.857369, 6.595872, 2.927304], [3.621434, 2.496935, 2.721742], [2.372336, 0.79503, 4.101674], [4.868787, 4.358772, 3.87507], [-1.298964, 8.351637, 13.211555], [3.63849, 4.82177, 13.298139], [2.396816, 2.959792, 12.071753], [2.397348, 6.546044, 12.061077], [3.631233, 4.811026, 10.856025], [3.62676, 8.324433, 10.88265], [4.863877, 6.620384, 9.646696], [3.628592, 2.593369, 9.930985], [3.627851, 8.412578, 8.460278], [2.393172, 4.393353, 8.728668], [3.633149, 2.694937, 7.539842], [3.633289, 6.196561, 7.520215], [4.880057, 4.478358, 6.320708], [4.847752, 8.054349, 6.279451], [3.6216, 6.157192, 5.057972], [3.616428, 2.640149, 5.175412], [4.876793, 6.647306, 14.480797], [-0.067071, 10.187993, 14.245638], [-1.302214, 8.494118, 15.610955], [4.875435, 4.396701, 15.421667], [-0.066647, 10.306972, 16.722175], [-1.302679, 6.214261, 16.55988], [4.876701, 4.543172, 17.866939], [4.876362, 8.03477, 17.674614], [-0.08707, 2.95505, 0.680058], [-0.08855, 6.44833, 0.485575], [6.092289, 4.77583, 1.786079], [4.85637, 0.682821, 1.63373], [-0.087061, 6.59658, 2.925247], [6.081653, 2.502322, 2.745856], [4.867751, 0.788729, 4.108607], [-0.088891, 4.36535, 3.870346], [1.172718, 8.350998, 13.215424], [6.110294, 4.822067, 13.295605], [4.87266, 2.960144, 12.073713], [4.872017, 6.545814, 12.062962], [6.102101, 4.804666, 10.852677], [-1.315716, 8.327608, 10.87489], [-0.080963, 6.610536, 9.644052], [6.098442, 2.592143, 9.899395], [-1.312956, 8.420255, 8.457624], [4.868695, 4.392874, 8.728153], [6.092752, 2.673257, 7.465845], [6.103003, 6.214891, 7.511965], [-0.083873, 4.465068, 6.298177], [-0.070194, 8.059154, 6.278793], [6.092748, 6.187637, 5.066926], [6.126804, 2.661853, 5.132147]]}}, {"cell": "clean Σ7(0001) twist boundary", "dft_version": "0.2.0", "k_mesh": [5, 5, 2], "energy_eV": -431046.17620130535, "stress_GPa": [[-1.3442, -0.006, 0.0108], [-0.006, -1.329, -0.0313], [0.0108, -0.0313, -3.2466]], "total_site_moment_bohr_magnetons": 160.09, "start_made_by": "relaxation in the learned potential PET-OMat", "start_angstrom": {"symbols": ["Co", "Co", "Co", "Co", "Co", "Co", "Co", "Co", "Co", "Co", "Co", "Co", "Co", "Co", "Co", "Co", "Co", "Co", "Co", "Co", "Co", "Co", "Co", "Co", "Co", "Co", "Co", "Co", "Co", "Co", "Co", "Co", "Co", "Co", "Co", "Co", "Co", "Co", "Co", "Co", "Co", "Co", "Co", "Co", "Co", "Co", "Co", "Co", "Co", "Co", "Co", "Co", "Co", "Co", "Co", "Co", "Co", "Co", "Co", "Co", "Co", "Co", "Co", "Co", "Co", "Co", "Co", "Co", "Co", "Co", "Co", "Co", "Co", "Co", "Co", "Co", "Co", "Co", "Co", "Co", "Co", "Co", "Co", "Co"], "cell": [[6.178, 2.140122, 0.0], [1.2356, 6.420366, 0.0], [1.2356, -3.56687, 24.167073]], "positions": [[3.109958, 3.232717, 21.205928], [8.099019, 4.728176, 19.216501], [3.102737, -1.06841, 21.168282], [1.842533, -1.735277, 19.167559], [4.30839, 1.082923, 21.205928], [3.066512, 0.329176, 19.167559], [5.570951, 3.195693, 21.205928], [4.329766, 2.503778, 19.193029], [5.565366, -1.063092, 21.180393], [5.607125, 4.547676, 19.216501], [6.792076, 1.072266, 21.168282], [5.461155, 0.375604, 19.216501], [8.036886, 3.227232, 21.168282], [6.844653, 2.497068, 19.167559], [0.62075, 0.366037, 1.018913], [8.038783, 4.641519, 23.182431], [1.853599, 2.504658, 1.017459], [1.856845, -1.771724, 23.183884], [3.093213, 4.64079, 1.018913], [3.09092, 0.359794, 23.183884], [4.332936, 6.784751, 1.018913], [4.329766, 2.503778, 23.198662], [4.329766, 2.503778, 1.002681], [4.326596, -1.777195, 23.182431], [5.568612, 4.647761, 1.017459], [5.56632, 0.366766, 23.182431], [6.802687, 6.77928, 1.017459], [6.805933, 2.502897, 23.183884], [0.560513, 0.27938, 4.984842], [5.549575, 1.774838, 2.995415], [1.814879, 2.510487, 5.033784], [0.622646, 1.780323, 3.033061], [3.198378, 4.631952, 4.984842], [1.867456, 3.935289, 3.033061], [3.052408, 0.459879, 4.984842], [3.094166, 6.070648, 3.02095], [4.329766, 2.503778, 5.008314], [3.088582, 1.811862, 2.995415], [5.593021, 4.678379, 5.033784], [4.351142, 3.924633, 2.995415], [6.816999, 6.742833, 5.033784], [5.556796, 6.075965, 3.033061], [1.35106, -1.677017, 15.078952], [6.196111, 0.234161, 17.068379], [4.862754, 3.838095, 15.116598], [3.460077, 3.582513, 17.117321], [7.140845, 2.893567, 15.078952], [5.698824, 2.717583, 17.117321], [3.261794, -0.125582, 15.078952], [1.858566, -0.349718, 17.091851], [6.800966, 5.357274, 15.104486], [4.126539, -1.165478, 17.068379], [2.90772, 2.2982, 15.116598], [7.609048, 4.162406, 17.068379], [5.218825, 1.375039, 15.116598], [3.830398, 1.211237, 17.117321], [2.564355, 4.742569, 11.098894], [6.095178, 0.264987, 13.102449], [4.855951, 3.824851, 11.100347], [3.448776, 3.620003, 13.100996], [7.151322, 2.913273, 11.098894], [5.736941, 2.708625, 13.100996], [3.273622, -0.144509, 11.098894], [1.858566, -0.349718, 13.086218], [6.800966, 5.357274, 11.115126], [5.38591, 5.152064, 13.102449], [2.922591, 2.298931, 11.100347], [1.508211, 2.094282, 13.102449], [5.210756, 1.387552, 11.100347], [3.803581, 1.182705, 13.100996], [2.463421, 4.773394, 7.132964], [7.308473, 6.684573, 9.122391], [4.829134, 3.796319, 7.084023], [3.440708, 3.632517, 9.084745], [1.050484, 0.84515, 7.132964], [5.751812, 2.709356, 9.084745], [4.532993, 6.173033, 7.132964], [1.858566, -0.349718, 9.096857], [6.800966, 5.357274, 7.109492], [5.397738, 5.133138, 9.122391], [2.960709, 2.289972, 7.084023], [1.518688, 2.113989, 9.122391], [5.199456, 1.425042, 7.084023], [3.796779, 1.169461, 9.084745]]}, "relaxed_by_dft_angstrom": {"symbols": ["Co", "Co", "Co", "Co", "Co", "Co", "Co", "Co", "Co", "Co", "Co", "Co", "Co", "Co", "Co", "Co", "Co", "Co", "Co", "Co", "Co", "Co", "Co", "Co", "Co", "Co", "Co", "Co", "Co", "Co", "Co", "Co", "Co", "Co", "Co", "Co", "Co", "Co", "Co", "Co", "Co", "Co", "Co", "Co", "Co", "Co", "Co", "Co", "Co", "Co", "Co", "Co", "Co", "Co", "Co", "Co", "Co", "Co", "Co", "Co", "Co", "Co", "Co", "Co", "Co", "Co", "Co", "Co", "Co", "Co", "Co", "Co", "Co", "Co", "Co", "Co", "Co", "Co", "Co", "Co", "Co", "Co", "Co", "Co"], "cell": [[6.178, 2.140122, 0.0], [1.2356, 6.420366, 0.0], [1.2356, -3.56687, 24.167073]], "positions": [[3.113488, 3.237392, 21.178122], [8.104955, 4.732617, 19.207993], [3.109112, -1.064983, 21.14821], [1.845696, -1.74068, 19.164713], [4.302576, 1.083643, 21.178122], [3.06961, 0.334617, 19.164713], [5.573234, 3.190298, 21.178122], [4.329766, 2.503778, 19.206269], [5.565366, -1.063092, 21.175832], [5.608003, 4.540315, 19.207993], [6.791856, 1.065032, 21.14821], [5.454341, 0.378523, 19.207993], [8.030731, 3.231041, 21.14821], [6.838393, 2.497031, 19.164713], [0.619379, 0.366729, 1.002921], [8.040153, 4.640826, 23.198422], [1.853692, 2.502887, 0.995248], [1.855358, -1.77269, 23.206095], [3.093298, 4.639257, 1.002921], [3.0925, 0.358989, 23.206095], [4.334221, 6.785591, 1.002921], [4.329766, 2.503778, 23.218346], [4.329766, 2.503778, 0.982997], [4.325311, -1.778036, 23.198422], [5.567032, 4.648567, 0.995248], [5.566234, 0.368299, 23.198422], [6.804175, 6.780246, 0.995248], [6.805841, 2.504668, 23.206095], [0.554578, 0.274939, 4.99335], [5.546044, 1.770163, 3.023222], [1.821139, 2.510525, 5.03663], [0.628802, 1.776515, 3.053133], [3.205192, 4.629032, 4.99335], [1.867677, 3.942524, 3.053133], [3.051529, 0.467241, 4.99335], [3.094166, 6.070648, 3.025511], [4.329766, 2.503778, 4.995074], [3.086298, 1.817257, 3.023222], [5.589923, 4.672939, 5.03663], [4.356956, 3.923913, 3.023222], [6.813837, 6.748235, 5.03663], [5.55042, 6.072539, 3.053133], [1.356725, -1.678507, 15.106758], [6.203522, 0.234343, 17.076887], [4.869883, 3.839346, 15.13667], [3.459219, 3.588715, 17.120167], [7.136722, 2.889405, 15.106758], [5.704623, 2.715225, 17.120167], [3.260251, -0.119931, 15.106758], [1.858566, -0.349718, 17.078611], [6.800966, 5.357274, 15.109048], [4.122676, -1.15915, 17.076887], [2.903072, 2.303748, 15.13667], [7.6055, 4.155896, 17.076887], [5.216344, 1.368239, 15.13667], [3.825457, 1.207394, 17.120167], [2.563706, 4.741177, 11.114885], [6.095826, 0.266379, 13.086458], [4.854928, 3.8263, 11.122559], [3.44701, 3.619842, 13.078785], [7.15044, 2.914531, 11.114885], [5.737685, 2.710235, 13.078785], [3.275152, -0.144374, 11.114885], [1.858566, -0.349718, 13.066533], [6.800966, 5.357274, 11.13481], [5.384381, 5.15193, 13.086458], [2.921848, 2.29732, 11.122559], [1.509092, 2.093025, 13.086458], [5.212523, 1.387713, 11.122559], [3.804604, 1.181256, 13.078785], [2.45601, 4.773212, 7.124457], [7.302807, 6.686062, 9.094585], [4.834076, 3.800162, 7.081176], [3.443188, 3.639317, 9.064674], [1.054032, 0.851659, 7.124457], [5.756461, 2.703808, 9.064674], [4.536856, 6.166706, 7.124457], [1.858566, -0.349718, 9.092295], [6.800966, 5.357274, 7.122733], [5.399281, 5.127486, 9.094585], [2.95491, 2.292331, 7.081176], [1.52281, 2.118151, 9.094585], [5.200313, 1.418841, 7.081176], [3.78965, 1.168209, 9.064674]]}}, {"cell": "Σ7(0001) twist boundary with one V", "site": "in place of one Co, 0.1 Å from site 1, with like sites only 2.26 Å apart, 10 neighbours at 2.28–2.58 Å and the next at 2.85, -1.4 µB", "energy_from_the_grain_eV": 0.077, "dft_version": "0.2.0", "k_mesh": [5, 5, 2], "energy_eV": -428831.58230161585, "stress_GPa": [[-1.8398, -0.0307, 0.1247], [-0.0307, -1.8439, 0.098], [0.1247, 0.098, -3.4232]], "total_site_moment_bohr_magnetons": 155.41, "start_made_by": "relaxation in the learned potential PET-OMat", "start_angstrom": {"symbols": ["Co", "Co", "Co", "Co", "Co", "Co", "Co", "Co", "Co", "Co", "Co", "Co", "Co", "Co", "Co", "Co", "Co", "Co", "Co", "Co", "Co", "Co", "Co", "Co", "Co", "Co", "Co", "Co", "V", "Co", "Co", "Co", "Co", "Co", "Co", "Co", "Co", "Co", "Co", "Co", "Co", "Co", "Co", "Co", "Co", "Co", "Co", "Co", "Co", "Co", "Co", "Co", "Co", "Co", "Co", "Co", "Co", "Co", "Co", "Co", "Co", "Co", "Co", "Co", "Co", "Co", "Co", "Co", "Co", "Co", "Co", "Co", "Co", "Co", "Co", "Co", "Co", "Co", "Co", "Co", "Co", "Co", "Co", "Co"], "cell": [[6.178, 2.140122, 0.0], [1.2356, 6.420366, 0.0], [1.2356, -3.56687, 24.167073]], "positions": [[3.156036, 3.286999, 21.180453], [8.140698, 4.774409, 19.199716], [3.156099, -1.018022, 21.155577], [1.895893, -1.708942, 19.161424], [4.345868, 1.13329, 21.183815], [3.100858, 0.365572, 19.177987], [5.615435, 3.240585, 21.181198], [4.361354, 2.545724, 19.211034], [5.614235, -1.007477, 21.179978], [5.669519, 4.592384, 19.218245], [6.844462, 1.11733, 21.152673], [5.506527, 0.449294, 19.220142], [8.075757, 3.284578, 21.154075], [6.875835, 2.54679, 19.173236], [0.673752, 0.42619, 1.021149], [8.089937, 4.697268, 23.204483], [1.908612, 2.564775, 0.99659], [1.905155, -1.72038, 23.211962], [3.149283, 4.698865, 1.005189], [3.141021, 0.41383, 23.20958], [4.388346, 6.847479, 1.0024], [4.376852, 2.559818, 23.22285], [4.381997, 2.562732, 0.98879], [4.376159, -1.722602, 23.20129], [5.61787, 4.70688, 0.993562], [5.615112, 0.423529, 23.201351], [6.860227, 6.840038, 0.99597], [6.854922, 2.559921, 23.208991], [0.604886, 0.355558, 5.046437], [5.597036, 1.828981, 3.030263], [1.877489, 2.590907, 5.044128], [0.685043, 1.855271, 3.048261], [3.255798, 4.694739, 4.998961], [1.93256, 4.018909, 3.055744], [3.162945, 0.518617, 4.995038], [3.163554, 6.134039, 3.025927], [4.3578, 2.551512, 4.995844], [3.124021, 1.873743, 3.029141], [5.606128, 4.737255, 5.029667], [4.418162, 3.973278, 3.030673], [6.868308, 6.784665, 5.024875], [5.610536, 6.13144, 3.041659], [1.317613, -1.722352, 15.114928], [6.164294, 0.168921, 17.078044], [4.830246, 3.785371, 15.144632], [3.418766, 3.548409, 17.123386], [7.098413, 2.845424, 15.113585], [5.683989, 2.66406, 17.13467], [3.222133, -0.164052, 15.11205], [1.825303, -0.383401, 17.084486], [6.757225, 5.306499, 15.115331], [4.063899, -1.217304, 17.075784], [2.861631, 2.257114, 15.142142], [7.57177, 4.117106, 17.094885], [5.181391, 1.320289, 15.140766], [3.802913, 1.175542, 17.118664], [2.515393, 4.681693, 11.121879], [6.052284, 0.214743, 13.094448], [4.807536, 3.776111, 11.12834], [3.403685, 3.57002, 13.087094], [7.10357, 2.859809, 11.124803], [5.693676, 2.660052, 13.084311], [3.228342, -0.200899, 11.123294], [1.814064, -0.400555, 13.073221], [6.750598, 5.306176, 11.140877], [5.340008, 5.100514, 13.095232], [2.87896, 2.24429, 11.129976], [1.465464, 2.043318, 13.09186], [5.165779, 1.331636, 11.130813], [3.760715, 1.130987, 13.086165], [2.411447, 4.685166, 7.110363], [7.252188, 6.632044, 9.092616], [4.806219, 3.751699, 7.064756], [3.399099, 3.579056, 9.061679], [0.986094, 0.773704, 7.207187], [5.693045, 2.645051, 9.08247], [4.442594, 6.099063, 7.106972], [1.806116, -0.420532, 9.113707], [6.752482, 5.295264, 7.115594], [5.350571, 5.074465, 9.086523], [2.908068, 2.21567, 7.096413], [1.475021, 2.072679, 9.11892], [5.134565, 1.350466, 7.089976], [3.733778, 1.099899, 9.075173]]}, "relaxed_by_dft_angstrom": {"symbols": ["Co", "Co", "Co", "Co", "Co", "Co", "Co", "Co", "Co", "Co", "Co", "Co", "Co", "Co", "Co", "Co", "Co", "Co", "Co", "Co", "Co", "Co", "Co", "Co", "Co", "Co", "Co", "Co", "V", "Co", "Co", "Co", "Co", "Co", "Co", "Co", "Co", "Co", "Co", "Co", "Co", "Co", "Co", "Co", "Co", "Co", "Co", "Co", "Co", "Co", "Co", "Co", "Co", "Co", "Co", "Co", "Co", "Co", "Co", "Co", "Co", "Co", "Co", "Co", "Co", "Co", "Co", "Co", "Co", "Co", "Co", "Co", "Co", "Co", "Co", "Co", "Co", "Co", "Co", "Co", "Co", "Co", "Co", "Co"], "cell": [[6.178, 2.140122, 0.0], [1.2356, 6.420366, 0.0], [1.2356, -3.56687, 24.167073]], "positions": [[3.153165, 3.288386, 21.177967], [8.139928, 4.774004, 19.20145], [3.154352, -1.019038, 21.157767], [1.893704, -1.710432, 19.149847], [4.346753, 1.131239, 21.189277], [3.102327, 0.365051, 19.177349], [5.611563, 3.239453, 21.187031], [4.358236, 2.548278, 19.211086], [5.611472, -1.008857, 21.180463], [5.669992, 4.59131, 19.218658], [6.845174, 1.117244, 21.152074], [5.503322, 0.447725, 19.216587], [8.075264, 3.284402, 21.156455], [6.878286, 2.5422, 19.182013], [0.669828, 0.423373, 1.02621], [8.089297, 4.697722, 23.203578], [1.905532, 2.559664, 0.995959], [1.905246, -1.720001, 23.207821], [3.14232, 4.696924, 1.004148], [3.140619, 0.41414, 23.203078], [4.387034, 6.844228, 0.999433], [4.37516, 2.560113, 23.218871], [4.377152, 2.562344, 0.987639], [4.37559, -1.722637, 23.196482], [5.614412, 4.70397, 0.992044], [5.614233, 0.423985, 23.196603], [6.854569, 6.833768, 0.994218], [6.854087, 2.558221, 23.205983], [0.60512, 0.336691, 5.028221], [5.583489, 1.824411, 3.006626], [1.872398, 2.585442, 5.058603], [0.678367, 1.855962, 3.041353], [3.263794, 4.679786, 4.997039], [1.927243, 4.010422, 3.047628], [3.17179, 0.515672, 5.003748], [3.160736, 6.123663, 3.022917], [4.344588, 2.541134, 4.990529], [3.113622, 1.865296, 3.025001], [5.60563, 4.739263, 5.033128], [4.410915, 3.969713, 3.024476], [6.86156, 6.765912, 5.013873], [5.60567, 6.125761, 3.044375], [1.318262, -1.718402, 15.109397], [6.166362, 0.170419, 17.077168], [4.830676, 3.784794, 15.145639], [3.424184, 3.547194, 17.115393], [7.09668, 2.848124, 15.116098], [5.686137, 2.668247, 17.147037], [3.224007, -0.163701, 15.107534], [1.822656, -0.37963, 17.08562], [6.757564, 5.308504, 15.11683], [4.064827, -1.212762, 17.079537], [2.862101, 2.256541, 15.140626], [7.574467, 4.119639, 17.095171], [5.183683, 1.321789, 15.138823], [3.805174, 1.175628, 17.118235], [2.515973, 4.684147, 11.12491], [6.05235, 0.214044, 13.09823], [4.810392, 3.776102, 11.126034], [3.405049, 3.569443, 13.090997], [7.105102, 2.862025, 11.123115], [5.692589, 2.659634, 13.08838], [3.228204, -0.195187, 11.124235], [1.813393, -0.400345, 13.077976], [6.749532, 5.307386, 11.143323], [5.339254, 5.100267, 13.099396], [2.881099, 2.246046, 11.129235], [1.466263, 2.043479, 13.092794], [5.170478, 1.334102, 11.129044], [3.761466, 1.129819, 13.09007], [2.414661, 4.697497, 7.109483], [7.256893, 6.64242, 9.096104], [4.811199, 3.752244, 7.061277], [3.40259, 3.584892, 9.061771], [1.007555, 0.790655, 7.224147], [5.694223, 2.648819, 9.081202], [4.446585, 6.103582, 7.116887], [1.809035, -0.415238, 9.112419], [6.754396, 5.308932, 7.122145], [5.355348, 5.07807, 9.092358], [2.919214, 2.225205, 7.107718], [1.475755, 2.081565, 9.135828], [5.145163, 1.358775, 7.078253], [3.738951, 1.102313, 9.080293]]}}, {"cell": "Σ7(0001) twist boundary with one V", "site": "in place of one Co, 0.0 Å from site 6, with like sites only 2.42 Å apart, 12 neighbours at 2.45–2.52 Å and the next at 3.44, -1.6 µB", "energy_from_the_grain_eV": 0.11, "dft_version": "0.2.0", "k_mesh": [5, 5, 2], "energy_eV": -428831.549891728, "stress_GPa": [[-1.9107, -0.0125, 0.0197], [-0.0125, -1.9219, -0.0685], [0.0197, -0.0685, -3.4476]], "total_site_moment_bohr_magnetons": 155.06, "start_made_by": "relaxation in the learned potential PET-OMat", "start_angstrom": {"symbols": ["Co", "Co", "Co", "Co", "Co", "Co", "Co", "Co", "Co", "Co", "Co", "Co", "Co", "Co", "Co", "Co", "Co", "Co", "Co", "Co", "Co", "Co", "Co", "Co", "Co", "Co", "Co", "Co", "Co", "Co", "Co", "Co", "Co", "Co", "Co", "Co", "Co", "Co", "Co", "Co", "Co", "Co", "Co", "Co", "Co", "Co", "Co", "Co", "Co", "Co", "Co", "Co", "Co", "Co", "Co", "Co", "Co", "Co", "Co", "Co", "Co", "Co", "Co", "Co", "Co", "V", "Co", "Co", "Co", "Co", "Co", "Co", "Co", "Co", "Co", "Co", "Co", "Co", "Co", "Co", "Co", "Co", "Co", "Co"], "cell": [[6.178, 2.140122, 0.0], [1.2356, 6.420366, 0.0], [1.2356, -3.56687, 24.167073]], "positions": [[3.109053, 3.242411, 21.187143], [8.095885, 4.739584, 19.2221], [3.104048, -1.058944, 21.156124], [1.839435, -1.737441, 19.177258], [4.297835, 1.088779, 21.186209], [3.063453, 0.339904, 19.171266], [5.568938, 3.196794, 21.185433], [4.325177, 2.506469, 19.216192], [5.558516, -1.057776, 21.183721], [5.597214, 4.545067, 19.212372], [6.785997, 1.070241, 21.157547], [5.448674, 0.382311, 19.214898], [8.026729, 3.23652, 21.158116], [6.835138, 2.501917, 19.177475], [0.615161, 0.37215, 1.008549], [8.034734, 4.646165, 23.205698], [1.849931, 2.508055, 1.001336], [1.850411, -1.767556, 23.213402], [3.089419, 4.644887, 1.008739], [3.087678, 0.364091, 23.213514], [4.330035, 6.79119, 1.008603], [4.324935, 2.508678, 23.22506], [4.325602, 2.509056, 0.98867], [4.319917, -1.773109, 23.205325], [5.563181, 4.654082, 1.000877], [5.560996, 0.373214, 23.205776], [6.800048, 6.785277, 1.00101], [6.80063, 2.509868, 23.213174], [0.549449, 0.28061, 4.995779], [5.541922, 1.774144, 3.026959], [1.819381, 2.515296, 5.041121], [0.625036, 1.781763, 3.058194], [3.202958, 4.633384, 4.993403], [1.863744, 3.946924, 3.056881], [3.04543, 0.470903, 4.999779], [3.089898, 6.076063, 3.029833], [4.327694, 2.507736, 4.998043], [3.082527, 1.821755, 3.028572], [5.587086, 4.678455, 5.039589], [4.353206, 3.928087, 3.027006], [6.810506, 6.751399, 5.038525], [5.545439, 6.07745, 3.057695], [1.377101, -1.676234, 15.108187], [6.215518, 0.231474, 17.090493], [4.871022, 3.822703, 15.157743], [3.466489, 3.584761, 17.139083], [7.134768, 2.895649, 15.108512], [5.71403, 2.705145, 17.130397], [3.258372, -0.109084, 15.128991], [1.865538, -0.356365, 17.089766], [6.825072, 5.354864, 15.131178], [4.136814, -1.169983, 17.068918], [2.91275, 2.302877, 15.151544], [7.621592, 4.142322, 17.095089], [5.224118, 1.352482, 15.136417], [3.84125, 1.200528, 17.131848], [2.585404, 4.74348, 11.125099], [6.117524, 0.269353, 13.091657], [4.858364, 3.808545, 11.11014], [3.438481, 3.60717, 13.084288], [7.149758, 2.919844, 11.125511], [5.745618, 2.691933, 13.084827], [3.275535, -0.134588, 11.103999], [1.854681, -0.344656, 13.072507], [6.825811, 5.356298, 11.123587], [5.392157, 5.147386, 13.091348], [2.931032, 2.294783, 11.119712], [1.53368, 2.080253, 13.092772], [5.220201, 1.37174, 11.134259], [3.812336, 1.197279, 13.085011], [2.465103, 4.77013, 7.125992], [7.312852, 6.687305, 9.094784], [4.844517, 3.797596, 7.08433], [3.448391, 3.638782, 9.061619], [1.063863, 0.847767, 7.124815], [5.767183, 2.700197, 9.065751], [4.547744, 6.164253, 7.127167], [1.864667, -0.351444, 9.09241], [6.80816, 5.355938, 7.126113], [5.407567, 5.126518, 9.107684], [2.962022, 2.290139, 7.081417], [1.531859, 2.112532, 9.091475], [5.20968, 1.418727, 7.082875], [3.801366, 1.168747, 9.062022]]}, "relaxed_by_dft_angstrom": {"symbols": ["Co", "Co", "Co", "Co", "Co", "Co", "Co", "Co", "Co", "Co", "Co", "Co", "Co", "Co", "Co", "Co", "Co", "Co", "Co", "Co", "Co", "Co", "Co", "Co", "Co", "Co", "Co", "Co", "Co", "Co", "Co", "Co", "Co", "Co", "Co", "Co", "Co", "Co", "Co", "Co", "Co", "Co", "Co", "Co", "Co", "Co", "Co", "Co", "Co", "Co", "Co", "Co", "Co", "Co", "Co", "Co", "Co", "Co", "Co", "Co", "Co", "Co", "Co", "Co", "Co", "V", "Co", "Co", "Co", "Co", "Co", "Co", "Co", "Co", "Co", "Co", "Co", "Co", "Co", "Co", "Co", "Co", "Co", "Co"], "cell": [[6.178, 2.140122, 0.0], [1.2356, 6.420366, 0.0], [1.2356, -3.56687, 24.167073]], "positions": [[3.108962, 3.242676, 21.191503], [8.097338, 4.743422, 19.221147], [3.103698, -1.058335, 21.158128], [1.841687, -1.734226, 19.176981], [4.29843, 1.089427, 21.187715], [3.065231, 0.341967, 19.168958], [5.569421, 3.197713, 21.190494], [4.326627, 2.508774, 19.217174], [5.559863, -1.056985, 21.184738], [5.60097, 4.54687, 19.215354], [6.787083, 1.071846, 21.160322], [5.451475, 0.386709, 19.215743], [8.028178, 3.23737, 21.160695], [6.836837, 2.50431, 19.178318], [0.615118, 0.371703, 1.010383], [8.035025, 4.646183, 23.204096], [1.850045, 2.507944, 1.004505], [1.851656, -1.767125, 23.211107], [3.089373, 4.643935, 1.01069], [3.08756, 0.364164, 23.210969], [4.330393, 6.79034, 1.01028], [4.325059, 2.508504, 23.222737], [4.324946, 2.508166, 0.992524], [4.32024, -1.773168, 23.203208], [5.563264, 4.653065, 1.003466], [5.56158, 0.373007, 23.204512], [6.799564, 6.784407, 1.003445], [6.801222, 2.509311, 23.210642], [0.550193, 0.277255, 4.993715], [5.54259, 1.773395, 3.024382], [1.81955, 2.513199, 5.041747], [0.624554, 1.781272, 3.055689], [3.204449, 4.631821, 4.993932], [1.863374, 3.944927, 3.054297], [3.046626, 0.469313, 5.000603], [3.09056, 6.07388, 3.028534], [4.327329, 2.505928, 4.999621], [3.082445, 1.819499, 3.027054], [5.588242, 4.676362, 5.040684], [4.353466, 3.926724, 3.024346], [6.811439, 6.749701, 5.03992], [5.546347, 6.076345, 3.056319], [1.377334, -1.676444, 15.106865], [6.215201, 0.227578, 17.089691], [4.870507, 3.820539, 15.162878], [3.462635, 3.582619, 17.140143], [7.133545, 2.897162, 15.105142], [5.711522, 2.704485, 17.134147], [3.257515, -0.109957, 15.127885], [1.862475, -0.356266, 17.091381], [6.824066, 5.354679, 15.134873], [4.133868, -1.165449, 17.080682], [2.913858, 2.301361, 15.144189], [7.620499, 4.141481, 17.096063], [5.223669, 1.350809, 15.132708], [3.839528, 1.203878, 17.131062], [2.589231, 4.745413, 11.12188], [6.130109, 0.268633, 13.096195], [4.857411, 3.799543, 11.097462], [3.435861, 3.604469, 13.089632], [7.146427, 2.92082, 11.122649], [5.739481, 2.679429, 13.091765], [3.270435, -0.130602, 11.092524], [1.847215, -0.336012, 13.07868], [6.83406, 5.358345, 11.108481], [5.395672, 5.147301, 13.08186], [2.93083, 2.294227, 11.120922], [1.539165, 2.075554, 13.097625], [5.220359, 1.367156, 11.129703], [3.812755, 1.201543, 13.089617], [2.46097, 4.774235, 7.12177], [7.311671, 6.688009, 9.096423], [4.841858, 3.799202, 7.085139], [3.445061, 3.639387, 9.062523], [1.063667, 0.850994, 7.119574], [5.767685, 2.70207, 9.065399], [4.54593, 6.165327, 7.129208], [1.862661, -0.351908, 9.09126], [6.806053, 5.357283, 7.126939], [5.405946, 5.128092, 9.114274], [2.961489, 2.292514, 7.082196], [1.531933, 2.110613, 9.092542], [5.208068, 1.42073, 7.079987], [3.802802, 1.172565, 9.063685]]}}, {"cell": "Σ7(0001) twist boundary with one V", "site": "in place of one Co, 0.1 Å from site 2, with like sites only 2.35 Å apart, 13 neighbours at 2.37–3.05 Å and the next at 3.42, -1.4 µB", "energy_from_the_grain_eV": 0.131, "dft_version": "0.2.0", "k_mesh": [5, 5, 2], "energy_eV": -428831.52862245083, "stress_GPa": [[-1.8514, -0.0434, -0.0706], [-0.0434, -1.9043, -0.2852], [-0.0706, -0.2852, -3.5382]], "total_site_moment_bohr_magnetons": 155.49, "start_made_by": "relaxation in the learned potential PET-OMat", "start_angstrom": {"symbols": ["Co", "Co", "Co", "Co", "Co", "Co", "Co", "Co", "Co", "Co", "Co", "Co", "Co", "Co", "Co", "Co", "Co", "Co", "Co", "Co", "Co", "Co", "Co", "Co", "Co", "Co", "Co", "Co", "Co", "Co", "Co", "Co", "Co", "Co", "Co", "Co", "Co", "Co", "V", "Co", "Co", "Co", "Co", "Co", "Co", "Co", "Co", "Co", "Co", "Co", "Co", "Co", "Co", "Co", "Co", "Co", "Co", "Co", "Co", "Co", "Co", "Co", "Co", "Co", "Co", "Co", "Co", "Co", "Co", "Co", "Co", "Co", "Co", "Co", "Co", "Co", "Co", "Co", "Co", "Co", "Co", "Co", "Co", "Co"], "cell": [[6.178, 2.140122, 0.0], [1.2356, 6.420366, 0.0], [1.2356, -3.56687, 24.167073]], "positions": [[3.121893, 3.197103, 21.182267], [8.123553, 4.679892, 19.218195], [3.118128, -1.107899, 21.152297], [1.84792, -1.769026, 19.175701], [4.311735, 1.04268, 21.180396], [3.082391, 0.29724, 19.170472], [5.582658, 3.14974, 21.180537], [4.339994, 2.471183, 19.211136], [5.574734, -1.108544, 21.178691], [5.614248, 4.503784, 19.203364], [6.796522, 1.022869, 21.154686], [5.458208, 0.324858, 19.21454], [8.037375, 3.184207, 21.150982], [6.837348, 2.456358, 19.163716], [0.625391, 0.311275, 1.001549], [8.046697, 4.593032, 23.199018], [1.862172, 2.455546, 0.993832], [1.860922, -1.819275, 23.210682], [3.096098, 4.58756, 1.00278], [3.098457, 0.312431, 23.207153], [4.3359, 6.735708, 1.0016], [4.336912, 2.456235, 23.219019], [4.338173, 2.450068, 0.982247], [4.331709, -1.825095, 23.200094], [5.573015, 4.598041, 1.009133], [5.572814, 0.320749, 23.202736], [6.811909, 6.732315, 0.997043], [6.812041, 2.457082, 23.2112], [0.586249, 0.191201, 4.999946], [5.5523, 1.730692, 3.035818], [1.830006, 2.458332, 5.033977], [0.647337, 1.707737, 3.035429], [3.17629, 4.54189, 5.001639], [1.853313, 3.883251, 3.065097], [3.026755, 0.410506, 4.986045], [3.110075, 5.997835, 3.029248], [4.32779, 2.43644, 5.011529], [3.094204, 1.764817, 3.025342], [5.601961, 4.606805, 5.033984], [4.349515, 3.863926, 3.015388], [6.805065, 6.720395, 5.053676], [5.557118, 6.031803, 3.043492], [1.35617, -1.6365, 15.112564], [6.200088, 0.291033, 17.079669], [4.869103, 3.885229, 15.142817], [3.458746, 3.61681, 17.12254], [7.136749, 2.931628, 15.113991], [5.702067, 2.755973, 17.122793], [3.259631, -0.077379, 15.114965], [1.858752, -0.316254, 17.084703], [6.798823, 5.405226, 15.115513], [4.123574, -1.12168, 17.091053], [2.89987, 2.345918, 15.142069], [7.590502, 4.201504, 17.076789], [5.210713, 1.414465, 15.144797], [3.812497, 1.23899, 17.132925], [2.564633, 4.797577, 11.125365], [6.094638, 0.316086, 13.094837], [4.856171, 3.879621, 11.132136], [3.446315, 3.668423, 13.086605], [7.150472, 2.967772, 11.124279], [5.736467, 2.759238, 13.087628], [3.276131, -0.090801, 11.120958], [1.858646, -0.300024, 13.074961], [6.802183, 5.410754, 11.142495], [5.383173, 5.201552, 13.09318], [2.920829, 2.350603, 11.132616], [1.506579, 2.142373, 13.094827], [5.213443, 1.441286, 11.132661], [3.802947, 1.229358, 13.086525], [2.46993, 4.855056, 7.129032], [7.306162, 6.743429, 9.105073], [4.816186, 3.849615, 7.112155], [3.435667, 3.701278, 9.084651], [1.032714, 0.920128, 7.108726], [5.758645, 2.760881, 9.075216], [4.553172, 6.246954, 7.147465], [1.859134, -0.28498, 9.098056], [6.816888, 5.416041, 7.146778], [5.399832, 5.184021, 9.100287], [2.953107, 2.357111, 7.089984], [1.525332, 2.168659, 9.104076], [5.215217, 1.467738, 7.088762], [3.794229, 1.232541, 9.076102]]}, "relaxed_by_dft_angstrom": {"symbols": ["Co", "Co", "Co", "Co", "Co", "Co", "Co", "Co", "Co", "Co", "Co", "Co", "Co", "Co", "Co", "Co", "Co", "Co", "Co", "Co", "Co", "Co", "Co", "Co", "Co", "Co", "Co", "Co", "Co", "Co", "Co", "Co", "Co", "Co", "Co", "Co", "Co", "Co", "V", "Co", "Co", "Co", "Co", "Co", "Co", "Co", "Co", "Co", "Co", "Co", "Co", "Co", "Co", "Co", "Co", "Co", "Co", "Co", "Co", "Co", "Co", "Co", "Co", "Co", "Co", "Co", "Co", "Co", "Co", "Co", "Co", "Co", "Co", "Co", "Co", "Co", "Co", "Co", "Co", "Co", "Co", "Co", "Co", "Co"], "cell": [[6.178, 2.140122, 0.0], [1.2356, 6.420366, 0.0], [1.2356, -3.56687, 24.167073]], "positions": [[3.121138, 3.197561, 21.187761], [8.123132, 4.687494, 19.215438], [3.117212, -1.10732, 21.153356], [1.846075, -1.766628, 19.177343], [4.310877, 1.045251, 21.184164], [3.078315, 0.300122, 19.174232], [5.584373, 3.152121, 21.179249], [4.34212, 2.473765, 19.210406], [5.573805, -1.106148, 21.17853], [5.611929, 4.507242, 19.20415], [6.795373, 1.025036, 21.156877], [5.457593, 0.328436, 19.216323], [8.036597, 3.185536, 21.150228], [6.837207, 2.460904, 19.155643], [0.623466, 0.31068, 0.997331], [8.046727, 4.592284, 23.192707], [1.861986, 2.455635, 0.993095], [1.860196, -1.820528, 23.207518], [3.095661, 4.586612, 0.998546], [3.095996, 0.31163, 23.201239], [4.332233, 6.73527, 1.000576], [4.33783, 2.454849, 23.212084], [4.337883, 2.44487, 0.980487], [4.330688, -1.824855, 23.198258], [5.571204, 4.595936, 1.015807], [5.572853, 0.319856, 23.200272], [6.810051, 6.728302, 0.994863], [6.811464, 2.455726, 23.207449], [0.604435, 0.183864, 4.992545], [5.552706, 1.731345, 3.032876], [1.835737, 2.468056, 5.023814], [0.649545, 1.703082, 3.023658], [3.156242, 4.517049, 5.005629], [1.845028, 3.882064, 3.058061], [3.007945, 0.417181, 4.986519], [3.111848, 5.991428, 3.024223], [4.335292, 2.424232, 5.013057], [3.094994, 1.7619, 3.02001], [5.601373, 4.611923, 5.023775], [4.337294, 3.863765, 3.00219], [6.800443, 6.729171, 5.067303], [5.556444, 6.039096, 3.029816], [1.355598, -1.639018, 15.110732], [6.203464, 0.288506, 17.083694], [4.869059, 3.884379, 15.140206], [3.459281, 3.616935, 17.124799], [7.138821, 2.930053, 15.110212], [5.701032, 2.753399, 17.117224], [3.261313, -0.078522, 15.11772], [1.862161, -0.316782, 17.085775], [6.79994, 5.403129, 15.115847], [4.12586, -1.123309, 17.090574], [2.901033, 2.34383, 15.14146], [7.592005, 4.200288, 17.077562], [5.210178, 1.413005, 15.145794], [3.814689, 1.237471, 17.13981], [2.565596, 4.797942, 11.124992], [6.095195, 0.316708, 13.097971], [4.856555, 3.877663, 11.133572], [3.445754, 3.668849, 13.090519], [7.149538, 2.968115, 11.130004], [5.736494, 2.75792, 13.092558], [3.275676, -0.091591, 11.120132], [1.859085, -0.29941, 13.080467], [6.80326, 5.410645, 11.142579], [5.383085, 5.201913, 13.095911], [2.920279, 2.350332, 11.131506], [1.507301, 2.143554, 13.098907], [5.210846, 1.440827, 11.133117], [3.802406, 1.230518, 13.091612], [2.478596, 4.862739, 7.136541], [7.307465, 6.744245, 9.114314], [4.812347, 3.8461, 7.126482], [3.432358, 3.701816, 9.093093], [1.029351, 0.925797, 7.103719], [5.760255, 2.763525, 9.077103], [4.566917, 6.244262, 7.146561], [1.863927, -0.283796, 9.097998], [6.825264, 5.41884, 7.154864], [5.400954, 5.186184, 9.113329], [2.954023, 2.356227, 7.078302], [1.529594, 2.164797, 9.102067], [5.216623, 1.474587, 7.099286], [3.796536, 1.236533, 9.081974]]}}], "run_times": ["r²SCAN lattice constants in the DFT code (2 atoms): 114 s on 16 vCPUs (AMD EPYC).", "r²SCAN equation of state in the DFT code (2 atoms): 35 s on 16 vCPUs (AMD EPYC).", "vibrations with the learned potential PET-OMat (96 atoms): 72 s on 16 vCPUs (AMD EPYC).", "search for sites, and vibrations, with the learned potential PET-OMat, 4 runs (80 to 96 atoms): 81 to 155 s each on 16 vCPUs (AMD EPYC).", "r²SCAN relaxation, 13 runs (80 to 96 atoms): 153 to 1,855 s each on 60 vCPUs (AMD EPYC).", "search for the boundary's structure with the learned potential PET-OMat, 3 runs (80 to 96 atoms): 78 to 117 s each on 16 vCPUs (Intel Xeon).", "r²SCAN relaxation (84 atoms): 2,105 s on 16 vCPUs (Intel Xeon)."]}